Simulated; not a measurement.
{"series": "Added O atoms in amorphous Ga–Zn oxides", "what_changes": "Zn's share of the cations, and the rate of cooling where the members' names differ in it", "about": "These values are gathered from the members' own records, and the series may have further members that aren't given here. A pair of members is compared in the methods that have both. The methods disagree on it if two put it in opposite orders, each by more than any stated margin, and it's otherwise too close to tell if one is within that margin. Signs are counted likewise. A percentage is null where the mean size is within the margin. Agreement between methods doesn't show that they're right.", "quantities": [{"quantity": "the mean over sites of the barrier of the lowest hop found at charge −2 (the spare oxide ion moves on), in eV", "methods_and_checks": ["Plane-wave PAW DFT in our DFT code, in periodic amorphous cells of about 72 metal atoms that a learned potential quenched and r²SCAN relaxed. r²SCAN found the structures, and the hybrids are single points there. DD-PBE0 has 1/ε∞ of exact exchange, and HISS is a double range-separated hybrid. Each site is an O that was chosen at random, apart from its cell's others. \"HSE06, relaxed\" is no single point, but has each structure converged again in HSE06. At each charge DFT relaxed starting structures about the site. Where a first round of those gave a form of the wanted sort, with an even number of electrons, a learned potential proposed more. The lowest form of that sort was taken, which needn't be the lowest in the cell. Where hops were searched, it then settled, step by step, into any lower minimum that it reaches with its charge kept, either over less than 0.2 eV or, if that minimum is no hop away, by a way no higher than its lowest hop. The film wasn't annealed about it. At −2 the added O is an oxide ion like the rest, and is taken to be the one that is left over when all O are matched to the perfect film's sites by the least movement. At 0 two O are bonded, as a peroxide. The first starts lay within about 3.5 Å of the chosen O, and were followed wherever they relaxed to. The charge −1, which has one hole within 4.2 Å of the added O, was searched from their forms. A single hole counts as trapped if two atoms have at least 0.45 of its spin in r²SCAN, by Hirshfeld's moments. r²SCAN tends to spread a hole, and to distort the film too little about it. It may find none where a hybrid would, and the hybrids' single points may bind one too weakly. That, or a missed form, would make the correlation energy U too low. So a hole was also relaxed in HSE06 directly, with the metals pushed back from one O near the defect, and the spin set there. It began from r²SCAN's lowest minimum, or from the form with no hole, and r²SCAN's starts may include its result. In \"HSE06, relaxed\", levels and comparisons between sites take the lower of the two forms, unless that hole went over 4.2 Å away. Where it's over 0.1 eV the lower, those comparisons leave out the other methods' values that involve this charge, as a film's means always do. They leave out those values in every method where HSE06's hole didn't stay at the defect, and r²SCAN's lies over 0.2 eV above one that spread or went elsewhere. A hop moves the defect by over 1.5 Å, or changes which anions are bonded to each other. It keeps its charge all the way, and in r²SCAN has a barrier back of at least 0.15 eV. Ways on which the charge leaves for a band weren't aimed at, and don't count. An oxide ion often moves by pushing on the next, so any O within 3 Å of it may make that move. But where the spare's own place moves no more than 1.5 Å, it's called a rearrangement, and isn't ranked among the ion's hops. A peroxide's paths were searched without spin, so a lower one on which its two holes part would be missed. A hop's barrier is r²SCAN's highest saddle over the start, with no zero-point energy or correction for images. Where it has several, those within 0.1 eV of that one were tested too, and some lower ones, as where its prefactor is large. So was every saddle at which a peroxide's bond is over 1.6 Å long, or shared with a third O, as the hybrids raise those. Its rate adds the waiting time over any of them that lengthens the wait by a quarter or more in some method. An untested one may still be the slowest. A rate is along that one way, and counts no time in any minimum but the start. A hop's end may fall further. A single hop may be undone, so these aren't the activation energies of diffusion. A hop is a site's lowest of its sort in r²SCAN, even where the defect would sooner ionise. A site has no value where none of that sort was converged, and may have none where its search suggests a lower one, so those that have one needn't be typical. Nor has it one in a method in which the hop is shallow, with a filled level at its start or a counted saddle over the conduction edge or within 0.3 eV of it. Of a site's hops that end with the same sort of bonds among anions, only the lowest counts, and none does where a lower way was left unjoined. Two sites that lead to one form and hop count once. The methods share their sites, so they can agree on a difference that is only the sites' scatter. At 14 sites of seven such defects in two compositions, r²SCAN's search was repeated with about twice the starts and paths. Two, of F and Cl in an O's place, found lower starts and hadn't ended. Of the others' 14 lowest barriers, eight stayed within 0.05 eV, and six fell, by 3 to 23%, so a lower hop is often missed. Converged again in cells four times as large, in r²SCAN at the lower cutoff, 13 barriers moved by 0.06 eV (root mean square; 4% of their mean), and one of them by about 20%. Another, which moves 26 atoms, didn't converge there. At the same structures, 94 r²SCAN barriers, none of them O₂'s, differed in VASP by 0.05 eV (root mean square; 4% of their mean), and the oxide ion's by 9%. Against the RPA at the same structures, 131 barriers of F, Cl, N₂ and the oxide ion differed by 8% in r²SCAN, 4% in HSE06, 5% in DD-PBE0 and 14% in HISS (root mean squares, over their mean of 1.3 eV). But 31 of a peroxide were on average 5% under the RPA's in r²SCAN, and 28% over it in HSE06, 33% in DD-PBE0 and 55% in HISS. These defects' prefactors weren't tested, and nor was the harmonic approximation. We know of no measured barrier or rate that is surely this defect's, so these values are unchecked."], "members": [{"member": "In:Ga:Zn = 0:1:0, cooled at 10 K/ps", "note": "Over 14 of 16 sites, with a standard error of about 0.11.", "r²SCAN": 0.89, "HSE06": 0.94, "DD-PBE0": 0.98, "HISS": 1.05, "HSE06, relaxed": 0.94}, {"member": "In:Ga:Zn = 0:5:1, cooled at 10 K/ps", "note": "Over 12 of 16 sites, with a standard error of about 0.10.", "r²SCAN": 0.96, "HSE06": 1.0, "DD-PBE0": 1.04, "HISS": 1.11, "HSE06, relaxed": 1.01}, {"member": "In:Ga:Zn = 0:2:1, cooled at 10 K/ps", "note": "Over 13 of 16 sites, with a standard error of about 0.11.", "r²SCAN": 0.92, "HSE06": 0.96, "DD-PBE0": 0.98, "HISS": 1.01, "HSE06, relaxed": 0.96}, {"member": "In:Ga:Zn = 0:1:1, cooled at 10 K/ps", "note": "Over 14 of 16 sites, with a standard error of about 0.09.", "r²SCAN": 0.82, "HSE06": 0.86, "DD-PBE0": 0.88, "HISS": 0.91, "HSE06, relaxed": 0.86}, {"member": "In:Ga:Zn = 0:1:2, cooled at 30 K/ps", "note": "Over 14 of 14 sites, with a standard error of about 0.11. At 3 of them, in some method and with electrons at the conduction edge, the defect may sooner change its charge.", "r²SCAN": 0.83, "HSE06": 0.88, "DD-PBE0": 0.91, "HISS": 0.99, "HSE06, relaxed": 0.89}, {"member": "In:Ga:Zn = 0:1:5, cooled at 30 K/ps", "note": "Over 14 of 14 sites, with a standard error of about 0.06. At 2 of them, in some method and with electrons at the conduction edge, the defect may sooner change its charge.", "r²SCAN": 0.7, "HSE06": 0.76, "DD-PBE0": 0.79, "HISS": 0.87}], "agreement": {"margin": 0.15, "all methods": {"on_each_member's_sign": {"agree": 6, "disagree": 0}, "on_each_pair's_order": {"agree": 2, "disagree": 0, "too_close_to_tell": 13}}, "HSE06 against r²SCAN": {"on_each_member's_sign": {"agree": 6, "disagree": 0}, "on_each_pair's_order": {"agree": 3, "disagree": 0, "too_close_to_tell": 12}, "mean_difference": 0.0467, "mean_absolute_difference_as_percent_of_the_mean_size": 5.5, "mean_absolute_difference_in_changes_between_members_as_percent_of_their_mean_size": null}, "DD-PBE0 against r²SCAN": {"on_each_member's_sign": {"agree": 6, "disagree": 0}, "on_each_pair's_order": {"agree": 3, "disagree": 0, "too_close_to_tell": 12}, "mean_difference": 0.0767, "mean_absolute_difference_as_percent_of_the_mean_size": 9.0, "mean_absolute_difference_in_changes_between_members_as_percent_of_their_mean_size": null}, "HISS against r²SCAN": {"on_each_member's_sign": {"agree": 6, "disagree": 0}, "on_each_pair's_order": {"agree": 2, "disagree": 0, "too_close_to_tell": 13}, "mean_difference": 0.137, "mean_absolute_difference_as_percent_of_the_mean_size": 16.0, "mean_absolute_difference_in_changes_between_members_as_percent_of_their_mean_size": null}, "HSE06, relaxed against r²SCAN": {"on_each_member's_sign": {"agree": 5, "disagree": 0}, "on_each_pair's_order": {"agree": 0, "disagree": 0, "too_close_to_tell": 10}, "mean_difference": 0.048, "mean_absolute_difference_as_percent_of_the_mean_size": 5.4, "mean_absolute_difference_in_changes_between_members_as_percent_of_their_mean_size": null}}}, {"quantity": "the mean over sites of log10 of the rate per second of the lowest hop found at charge −2 (the spare oxide ion moves on), at 400 °C", "methods_and_checks": ["Plane-wave PAW DFT in our DFT code, in periodic amorphous cells of about 72 metal atoms that a learned potential quenched and r²SCAN relaxed. r²SCAN found the structures, and the hybrids are single points there. DD-PBE0 has 1/ε∞ of exact exchange, and HISS is a double range-separated hybrid. Each site is an O that was chosen at random, apart from its cell's others. \"HSE06, relaxed\" is no single point, but has each structure converged again in HSE06. At each charge DFT relaxed starting structures about the site. Where a first round of those gave a form of the wanted sort, with an even number of electrons, a learned potential proposed more. The lowest form of that sort was taken, which needn't be the lowest in the cell. Where hops were searched, it then settled, step by step, into any lower minimum that it reaches with its charge kept, either over less than 0.2 eV or, if that minimum is no hop away, by a way no higher than its lowest hop. The film wasn't annealed about it. At −2 the added O is an oxide ion like the rest, and is taken to be the one that is left over when all O are matched to the perfect film's sites by the least movement. At 0 two O are bonded, as a peroxide. The first starts lay within about 3.5 Å of the chosen O, and were followed wherever they relaxed to. The charge −1, which has one hole within 4.2 Å of the added O, was searched from their forms. A single hole counts as trapped if two atoms have at least 0.45 of its spin in r²SCAN, by Hirshfeld's moments. r²SCAN tends to spread a hole, and to distort the film too little about it. It may find none where a hybrid would, and the hybrids' single points may bind one too weakly. That, or a missed form, would make the correlation energy U too low. So a hole was also relaxed in HSE06 directly, with the metals pushed back from one O near the defect, and the spin set there. It began from r²SCAN's lowest minimum, or from the form with no hole, and r²SCAN's starts may include its result. In \"HSE06, relaxed\", levels and comparisons between sites take the lower of the two forms, unless that hole went over 4.2 Å away. Where it's over 0.1 eV the lower, those comparisons leave out the other methods' values that involve this charge, as a film's means always do. They leave out those values in every method where HSE06's hole didn't stay at the defect, and r²SCAN's lies over 0.2 eV above one that spread or went elsewhere. A hop moves the defect by over 1.5 Å, or changes which anions are bonded to each other. It keeps its charge all the way, and in r²SCAN has a barrier back of at least 0.15 eV. Ways on which the charge leaves for a band weren't aimed at, and don't count. An oxide ion often moves by pushing on the next, so any O within 3 Å of it may make that move. But where the spare's own place moves no more than 1.5 Å, it's called a rearrangement, and isn't ranked among the ion's hops. A peroxide's paths were searched without spin, so a lower one on which its two holes part would be missed. A hop's barrier is r²SCAN's highest saddle over the start, with no zero-point energy or correction for images. Where it has several, those within 0.1 eV of that one were tested too, and some lower ones, as where its prefactor is large. So was every saddle at which a peroxide's bond is over 1.6 Å long, or shared with a third O, as the hybrids raise those. Its rate adds the waiting time over any of them that lengthens the wait by a quarter or more in some method. An untested one may still be the slowest. A rate is along that one way, and counts no time in any minimum but the start. A hop's end may fall further. A single hop may be undone, so these aren't the activation energies of diffusion. A hop is a site's lowest of its sort in r²SCAN, even where the defect would sooner ionise. A site has no value where none of that sort was converged, and may have none where its search suggests a lower one, so those that have one needn't be typical. Nor has it one in a method in which the hop is shallow, with a filled level at its start or a counted saddle over the conduction edge or within 0.3 eV of it. Of a site's hops that end with the same sort of bonds among anions, only the lowest counts, and none does where a lower way was left unjoined. Rates are from harmonic transition-state theory with quantum modes and no thermal expansion, times Skodje and Truhlar's tunnelling factor for a parabolic barrier. A prefactor is one saddle's rate divided by exp(−barrier/kT), so it includes the zero-point energy, which the barrier leaves out. Every method's rate has r²SCAN's prefactor, in which any other mode within 15 cm⁻¹ of zero counts as 15. Two sites that lead to one form and hop count once. The methods share their sites, so they can agree on a difference that is only the sites' scatter. At 14 sites of seven such defects in two compositions, r²SCAN's search was repeated with about twice the starts and paths. Two, of F and Cl in an O's place, found lower starts and hadn't ended. Of the others' 14 lowest barriers, eight stayed within 0.05 eV, and six fell, by 3 to 23%, so a lower hop is often missed. Converged again in cells four times as large, in r²SCAN at the lower cutoff, 13 barriers moved by 0.06 eV (root mean square; 4% of their mean), and one of them by about 20%. Another, which moves 26 atoms, didn't converge there. At the same structures, 94 r²SCAN barriers, none of them O₂'s, differed in VASP by 0.05 eV (root mean square; 4% of their mean), and the oxide ion's by 9%. Against the RPA at the same structures, 131 barriers of F, Cl, N₂ and the oxide ion differed by 8% in r²SCAN, 4% in HSE06, 5% in DD-PBE0 and 14% in HISS (root mean squares, over their mean of 1.3 eV). But 31 of a peroxide were on average 5% under the RPA's in r²SCAN, and 28% over it in HSE06, 33% in DD-PBE0 and 55% in HISS. These defects' prefactors weren't tested, and nor was the harmonic approximation. We know of no measured barrier or rate that is surely this defect's, so these values are unchecked."], "members": [{"member": "In:Ga:Zn = 0:1:0, cooled at 10 K/ps", "note": "Over 14 of 16 sites, with a standard error of about 0.82.", "r²SCAN": 6.6, "HSE06": 6.2, "DD-PBE0": 5.9, "HISS": 5.3, "HSE06, relaxed": 6.2}, {"member": "In:Ga:Zn = 0:5:1, cooled at 10 K/ps", "note": "Over 12 of 16 sites, with a standard error of about 0.68.", "r²SCAN": 6.1, "HSE06": 5.8, "DD-PBE0": 5.5, "HISS": 4.9, "HSE06, relaxed": 5.7}, {"member": "In:Ga:Zn = 0:2:1, cooled at 10 K/ps", "note": "Over 13 of 16 sites, with a standard error of about 0.72.", "r²SCAN": 6.5, "HSE06": 6.2, "DD-PBE0": 6.0, "HISS": 5.7, "HSE06, relaxed": 6.2}, {"member": "In:Ga:Zn = 0:1:1, cooled at 10 K/ps", "note": "Over 14 of 16 sites, with a standard error of about 0.66.", "r²SCAN": 6.8, "HSE06": 6.5, "DD-PBE0": 6.3, "HISS": 6.0, "HSE06, relaxed": 6.5}, {"member": "In:Ga:Zn = 0:1:2, cooled at 30 K/ps", "note": "Over 14 of 14 sites, with a standard error of about 0.72. At 3 of them, in some method and with electrons at the conduction edge, the defect may sooner change its charge.", "r²SCAN": 7.0, "HSE06": 6.7, "DD-PBE0": 6.5, "HISS": 5.9, "HSE06, relaxed": 6.7}, {"member": "In:Ga:Zn = 0:1:5, cooled at 30 K/ps", "note": "Over 14 of 14 sites, with a standard error of about 0.47. At 2 of them, in some method and with electrons at the conduction edge, the defect may sooner change its charge.", "r²SCAN": 8.0, "HSE06": 7.7, "DD-PBE0": 7.4, "HISS": 6.8}], "agreement": {"margin": 1.16, "all methods": {"on_each_member's_sign": {"agree": 6, "disagree": 0}, "on_each_pair's_order": {"agree": 2, "disagree": 0, "too_close_to_tell": 13}}, "HSE06 against r²SCAN": {"on_each_member's_sign": {"agree": 6, "disagree": 0}, "on_each_pair's_order": {"agree": 4, "disagree": 0, "too_close_to_tell": 11}, "mean_difference": -0.317, "mean_absolute_difference_as_percent_of_the_mean_size": 4.6, "mean_absolute_difference_in_changes_between_members_as_percent_of_their_mean_size": null}, "DD-PBE0 against r²SCAN": {"on_each_member's_sign": {"agree": 6, "disagree": 0}, "on_each_pair's_order": {"agree": 3, "disagree": 0, "too_close_to_tell": 12}, "mean_difference": -0.567, "mean_absolute_difference_as_percent_of_the_mean_size": 8.3, "mean_absolute_difference_in_changes_between_members_as_percent_of_their_mean_size": null}, "HISS against r²SCAN": {"on_each_member's_sign": {"agree": 6, "disagree": 0}, "on_each_pair's_order": {"agree": 2, "disagree": 0, "too_close_to_tell": 13}, "mean_difference": -1.07, "mean_absolute_difference_as_percent_of_the_mean_size": 15.6, "mean_absolute_difference_in_changes_between_members_as_percent_of_their_mean_size": null}, "HSE06, relaxed against r²SCAN": {"on_each_member's_sign": {"agree": 5, "disagree": 0}, "on_each_pair's_order": {"agree": 0, "disagree": 0, "too_close_to_tell": 10}, "mean_difference": -0.34, "mean_absolute_difference_as_percent_of_the_mean_size": 5.2, "mean_absolute_difference_in_changes_between_members_as_percent_of_their_mean_size": null}}}, {"quantity": "the mean over sites of the barrier of the lowest hop found at charge 0 (the O–O bond passes to another pair of O), in eV", "methods_and_checks": ["Plane-wave PAW DFT in our DFT code, in periodic amorphous cells of about 72 metal atoms that a learned potential quenched and r²SCAN relaxed. r²SCAN found the structures, and the hybrids are single points there. DD-PBE0 has 1/ε∞ of exact exchange, and HISS is a double range-separated hybrid. Each site is an O that was chosen at random, apart from its cell's others. \"HSE06, relaxed\" is no single point, but has each structure converged again in HSE06. At each charge DFT relaxed starting structures about the site. Where a first round of those gave a form of the wanted sort, with an even number of electrons, a learned potential proposed more. The lowest form of that sort was taken, which needn't be the lowest in the cell. Where hops were searched, it then settled, step by step, into any lower minimum that it reaches with its charge kept, either over less than 0.2 eV or, if that minimum is no hop away, by a way no higher than its lowest hop. The film wasn't annealed about it. At −2 the added O is an oxide ion like the rest, and is taken to be the one that is left over when all O are matched to the perfect film's sites by the least movement. At 0 two O are bonded, as a peroxide. The first starts lay within about 3.5 Å of the chosen O, and were followed wherever they relaxed to. The charge −1, which has one hole within 4.2 Å of the added O, was searched from their forms. A single hole counts as trapped if two atoms have at least 0.45 of its spin in r²SCAN, by Hirshfeld's moments. r²SCAN tends to spread a hole, and to distort the film too little about it. It may find none where a hybrid would, and the hybrids' single points may bind one too weakly. That, or a missed form, would make the correlation energy U too low. So a hole was also relaxed in HSE06 directly, with the metals pushed back from one O near the defect, and the spin set there. It began from r²SCAN's lowest minimum, or from the form with no hole, and r²SCAN's starts may include its result. In \"HSE06, relaxed\", levels and comparisons between sites take the lower of the two forms, unless that hole went over 4.2 Å away. Where it's over 0.1 eV the lower, those comparisons leave out the other methods' values that involve this charge, as a film's means always do. They leave out those values in every method where HSE06's hole didn't stay at the defect, and r²SCAN's lies over 0.2 eV above one that spread or went elsewhere. A hop moves the defect by over 1.5 Å, or changes which anions are bonded to each other. It keeps its charge all the way, and in r²SCAN has a barrier back of at least 0.15 eV. Ways on which the charge leaves for a band weren't aimed at, and don't count. An oxide ion often moves by pushing on the next, so any O within 3 Å of it may make that move. But where the spare's own place moves no more than 1.5 Å, it's called a rearrangement, and isn't ranked among the ion's hops. A peroxide's paths were searched without spin, so a lower one on which its two holes part would be missed. A hop's barrier is r²SCAN's highest saddle over the start, with no zero-point energy or correction for images. Where it has several, those within 0.1 eV of that one were tested too, and some lower ones, as where its prefactor is large. So was every saddle at which a peroxide's bond is over 1.6 Å long, or shared with a third O, as the hybrids raise those. Its rate adds the waiting time over any of them that lengthens the wait by a quarter or more in some method. An untested one may still be the slowest. A rate is along that one way, and counts no time in any minimum but the start. A hop's end may fall further. A single hop may be undone, so these aren't the activation energies of diffusion. A hop is a site's lowest of its sort in r²SCAN, even where the defect would sooner ionise. A site has no value where none of that sort was converged, and may have none where its search suggests a lower one, so those that have one needn't be typical. Nor has it one in a method in which the hop is shallow, with a filled level at its start or a counted saddle over the conduction edge or within 0.3 eV of it. Of a site's hops that end with the same sort of bonds among anions, only the lowest counts, and none does where a lower way was left unjoined. Two sites that lead to one form and hop count once. The methods share their sites, so they can agree on a difference that is only the sites' scatter. At 14 sites of seven such defects in two compositions, r²SCAN's search was repeated with about twice the starts and paths. Two, of F and Cl in an O's place, found lower starts and hadn't ended. Of the others' 14 lowest barriers, eight stayed within 0.05 eV, and six fell, by 3 to 23%, so a lower hop is often missed. Converged again in cells four times as large, in r²SCAN at the lower cutoff, 13 barriers moved by 0.06 eV (root mean square; 4% of their mean), and one of them by about 20%. Another, which moves 26 atoms, didn't converge there. At the same structures, 94 r²SCAN barriers, none of them O₂'s, differed in VASP by 0.05 eV (root mean square; 4% of their mean), and the oxide ion's by 9%. Against the RPA at the same structures, 131 barriers of F, Cl, N₂ and the oxide ion differed by 8% in r²SCAN, 4% in HSE06, 5% in DD-PBE0 and 14% in HISS (root mean squares, over their mean of 1.3 eV). But 31 of a peroxide were on average 5% under the RPA's in r²SCAN, and 28% over it in HSE06, 33% in DD-PBE0 and 55% in HISS. These defects' prefactors weren't tested, and nor was the harmonic approximation. We know of no measured barrier or rate that is surely this defect's, so these values are unchecked."], "members": [{"member": "In:Ga:Zn = 0:1:0, cooled at 10 K/ps", "note": "Over 14 of 16 sites, with a standard error of about 0.06. At 14 of them, in some method and with electrons at the conduction edge, the defect may sooner change its charge.", "r²SCAN": 1.07, "HSE06": 1.47, "DD-PBE0": 1.6, "HISS": 1.81, "HSE06, relaxed": 1.47}, {"member": "In:Ga:Zn = 0:5:1, cooled at 10 K/ps", "note": "Over 16 of 16 sites, with a standard error of about 0.06. At 16 of them, in some method and with electrons at the conduction edge, the defect may sooner change its charge.", "r²SCAN": 1.03, "HSE06": 1.4, "DD-PBE0": 1.53, "HISS": 1.74, "HSE06, relaxed": 1.4}, {"member": "In:Ga:Zn = 0:2:1, cooled at 10 K/ps", "note": "Over 16 of 16 sites, with a standard error of about 0.06. At 16 of them, in some method and with electrons at the conduction edge, the defect may sooner change its charge.", "r²SCAN": 1.03, "HSE06": 1.39, "DD-PBE0": 1.51, "HISS": 1.68, "HSE06, relaxed": 1.39}, {"member": "In:Ga:Zn = 0:1:1, cooled at 10 K/ps", "note": "Over 16 of 16 sites, with a standard error of about 0.05. At 16 of them, in some method and with electrons at the conduction edge, the defect may sooner change its charge.", "r²SCAN": 0.98, "HSE06": 1.4, "DD-PBE0": 1.53, "HISS": 1.75, "HSE06, relaxed": 1.4}, {"member": "In:Ga:Zn = 0:1:2, cooled at 30 K/ps", "note": "Over 14 of 14 sites, with a standard error of about 0.08. At 14 of them, in some method and with electrons at the conduction edge, the defect may sooner change its charge.", "r²SCAN": 1.05, "HSE06": 1.48, "DD-PBE0": 1.61, "HISS": 1.81, "HSE06, relaxed": 1.47}, {"member": "In:Ga:Zn = 0:1:5, cooled at 30 K/ps", "note": "Over 12 of 14 sites, with a standard error of about 0.09. At 12 of them, in some method and with electrons at the conduction edge, the defect may sooner change its charge.", "r²SCAN": 1.04, "HSE06": 1.51, "DD-PBE0": 1.6, "HISS": 1.87, "HSE06, relaxed": 1.49}], "agreement": {"margin": 0.13, "all methods": {"on_each_member's_sign": {"agree": 6, "disagree": 0}, "on_each_pair's_order": {"agree": 0, "disagree": 0, "too_close_to_tell": 15}}, "HSE06 against r²SCAN": {"on_each_member's_sign": {"agree": 6, "disagree": 0}, "on_each_pair's_order": {"agree": 0, "disagree": 0, "too_close_to_tell": 15}, "mean_difference": 0.408, "mean_absolute_difference_as_percent_of_the_mean_size": 39.5, "mean_absolute_difference_in_changes_between_members_as_percent_of_their_mean_size": null}, "DD-PBE0 against r²SCAN": {"on_each_member's_sign": {"agree": 6, "disagree": 0}, "on_each_pair's_order": {"agree": 0, "disagree": 0, "too_close_to_tell": 15}, "mean_difference": 0.53, "mean_absolute_difference_as_percent_of_the_mean_size": 51.3, "mean_absolute_difference_in_changes_between_members_as_percent_of_their_mean_size": null}, "HISS against r²SCAN": {"on_each_member's_sign": {"agree": 6, "disagree": 0}, "on_each_pair's_order": {"agree": 0, "disagree": 0, "too_close_to_tell": 15}, "mean_difference": 0.743, "mean_absolute_difference_as_percent_of_the_mean_size": 71.9, "mean_absolute_difference_in_changes_between_members_as_percent_of_their_mean_size": null}, "HSE06, relaxed against r²SCAN": {"on_each_member's_sign": {"agree": 6, "disagree": 0}, "on_each_pair's_order": {"agree": 0, "disagree": 0, "too_close_to_tell": 15}, "mean_difference": 0.403, "mean_absolute_difference_as_percent_of_the_mean_size": 39.0, "mean_absolute_difference_in_changes_between_members_as_percent_of_their_mean_size": null}}}, {"quantity": "the mean over sites of log10 of the rate per second of the lowest hop found at charge 0 (the O–O bond passes to another pair of O), at 400 °C", "methods_and_checks": ["Plane-wave PAW DFT in our DFT code, in periodic amorphous cells of about 72 metal atoms that a learned potential quenched and r²SCAN relaxed. r²SCAN found the structures, and the hybrids are single points there. DD-PBE0 has 1/ε∞ of exact exchange, and HISS is a double range-separated hybrid. Each site is an O that was chosen at random, apart from its cell's others. \"HSE06, relaxed\" is no single point, but has each structure converged again in HSE06. At each charge DFT relaxed starting structures about the site. Where a first round of those gave a form of the wanted sort, with an even number of electrons, a learned potential proposed more. The lowest form of that sort was taken, which needn't be the lowest in the cell. Where hops were searched, it then settled, step by step, into any lower minimum that it reaches with its charge kept, either over less than 0.2 eV or, if that minimum is no hop away, by a way no higher than its lowest hop. The film wasn't annealed about it. At −2 the added O is an oxide ion like the rest, and is taken to be the one that is left over when all O are matched to the perfect film's sites by the least movement. At 0 two O are bonded, as a peroxide. The first starts lay within about 3.5 Å of the chosen O, and were followed wherever they relaxed to. The charge −1, which has one hole within 4.2 Å of the added O, was searched from their forms. A single hole counts as trapped if two atoms have at least 0.45 of its spin in r²SCAN, by Hirshfeld's moments. r²SCAN tends to spread a hole, and to distort the film too little about it. It may find none where a hybrid would, and the hybrids' single points may bind one too weakly. That, or a missed form, would make the correlation energy U too low. So a hole was also relaxed in HSE06 directly, with the metals pushed back from one O near the defect, and the spin set there. It began from r²SCAN's lowest minimum, or from the form with no hole, and r²SCAN's starts may include its result. In \"HSE06, relaxed\", levels and comparisons between sites take the lower of the two forms, unless that hole went over 4.2 Å away. Where it's over 0.1 eV the lower, those comparisons leave out the other methods' values that involve this charge, as a film's means always do. They leave out those values in every method where HSE06's hole didn't stay at the defect, and r²SCAN's lies over 0.2 eV above one that spread or went elsewhere. A hop moves the defect by over 1.5 Å, or changes which anions are bonded to each other. It keeps its charge all the way, and in r²SCAN has a barrier back of at least 0.15 eV. Ways on which the charge leaves for a band weren't aimed at, and don't count. An oxide ion often moves by pushing on the next, so any O within 3 Å of it may make that move. But where the spare's own place moves no more than 1.5 Å, it's called a rearrangement, and isn't ranked among the ion's hops. A peroxide's paths were searched without spin, so a lower one on which its two holes part would be missed. A hop's barrier is r²SCAN's highest saddle over the start, with no zero-point energy or correction for images. Where it has several, those within 0.1 eV of that one were tested too, and some lower ones, as where its prefactor is large. So was every saddle at which a peroxide's bond is over 1.6 Å long, or shared with a third O, as the hybrids raise those. Its rate adds the waiting time over any of them that lengthens the wait by a quarter or more in some method. An untested one may still be the slowest. A rate is along that one way, and counts no time in any minimum but the start. A hop's end may fall further. A single hop may be undone, so these aren't the activation energies of diffusion. A hop is a site's lowest of its sort in r²SCAN, even where the defect would sooner ionise. A site has no value where none of that sort was converged, and may have none where its search suggests a lower one, so those that have one needn't be typical. Nor has it one in a method in which the hop is shallow, with a filled level at its start or a counted saddle over the conduction edge or within 0.3 eV of it. Of a site's hops that end with the same sort of bonds among anions, only the lowest counts, and none does where a lower way was left unjoined. Rates are from harmonic transition-state theory with quantum modes and no thermal expansion, times Skodje and Truhlar's tunnelling factor for a parabolic barrier. A prefactor is one saddle's rate divided by exp(−barrier/kT), so it includes the zero-point energy, which the barrier leaves out. Every method's rate has r²SCAN's prefactor, in which any other mode within 15 cm⁻¹ of zero counts as 15. Two sites that lead to one form and hop count once. The methods share their sites, so they can agree on a difference that is only the sites' scatter. At 14 sites of seven such defects in two compositions, r²SCAN's search was repeated with about twice the starts and paths. Two, of F and Cl in an O's place, found lower starts and hadn't ended. Of the others' 14 lowest barriers, eight stayed within 0.05 eV, and six fell, by 3 to 23%, so a lower hop is often missed. Converged again in cells four times as large, in r²SCAN at the lower cutoff, 13 barriers moved by 0.06 eV (root mean square; 4% of their mean), and one of them by about 20%. Another, which moves 26 atoms, didn't converge there. At the same structures, 94 r²SCAN barriers, none of them O₂'s, differed in VASP by 0.05 eV (root mean square; 4% of their mean), and the oxide ion's by 9%. Against the RPA at the same structures, 131 barriers of F, Cl, N₂ and the oxide ion differed by 8% in r²SCAN, 4% in HSE06, 5% in DD-PBE0 and 14% in HISS (root mean squares, over their mean of 1.3 eV). But 31 of a peroxide were on average 5% under the RPA's in r²SCAN, and 28% over it in HSE06, 33% in DD-PBE0 and 55% in HISS. These defects' prefactors weren't tested, and nor was the harmonic approximation. We know of no measured barrier or rate that is surely this defect's, so these values are unchecked."], "members": [{"member": "In:Ga:Zn = 0:1:0, cooled at 10 K/ps", "note": "Over 14 of 16 sites, with a standard error of about 0.47. At 14 of them, in some method and with electrons at the conduction edge, the defect may sooner change its charge.", "r²SCAN": 5.3, "HSE06": 2.3, "DD-PBE0": 1.3, "HISS": -0.2, "HSE06, relaxed": 2.3}, {"member": "In:Ga:Zn = 0:5:1, cooled at 10 K/ps", "note": "Over 16 of 16 sites, with a standard error of about 0.37. At 16 of them, in some method and with electrons at the conduction edge, the defect may sooner change its charge.", "r²SCAN": 5.6, "HSE06": 2.7, "DD-PBE0": 1.7, "HISS": 0.0, "HSE06, relaxed": 2.7}, {"member": "In:Ga:Zn = 0:2:1, cooled at 10 K/ps", "note": "Over 16 of 16 sites, with a standard error of about 0.46. At 16 of them, in some method and with electrons at the conduction edge, the defect may sooner change its charge.", "r²SCAN": 5.5, "HSE06": 2.6, "DD-PBE0": 1.7, "HISS": 0.3, "HSE06, relaxed": 2.7}, {"member": "In:Ga:Zn = 0:1:1, cooled at 10 K/ps", "note": "Over 16 of 16 sites, with a standard error of about 0.34. At 16 of them, in some method and with electrons at the conduction edge, the defect may sooner change its charge.", "r²SCAN": 5.8, "HSE06": 2.6, "DD-PBE0": 1.7, "HISS": 0.1, "HSE06, relaxed": 2.7}, {"member": "In:Ga:Zn = 0:1:2, cooled at 30 K/ps", "note": "Over 13 of 14 sites, with a standard error of about 0.55. At 13 of them, in some method and with electrons at the conduction edge, the defect may sooner change its charge.", "r²SCAN": 5.4, "HSE06": 2.1, "DD-PBE0": 1.2, "HISS": -0.4, "HSE06, relaxed": 2.2}, {"member": "In:Ga:Zn = 0:1:5, cooled at 30 K/ps", "note": "Over 12 of 14 sites, with a standard error of about 0.59. At 12 of them, in some method and with electrons at the conduction edge, the defect may sooner change its charge.", "r²SCAN": 5.6, "HSE06": 2.1, "DD-PBE0": 1.4, "HISS": -0.6, "HSE06, relaxed": 2.2}], "agreement": {"margin": 0.84, "all methods": {"on_each_member's_sign": {"agree": 0, "disagree": 0, "too_close_to_tell": 6}, "on_each_pair's_order": {"agree": 0, "disagree": 0, "too_close_to_tell": 15}}, "HSE06 against r²SCAN": {"on_each_member's_sign": {"agree": 6, "disagree": 0}, "on_each_pair's_order": {"agree": 0, "disagree": 0, "too_close_to_tell": 15}, "mean_difference": -3.13, "mean_absolute_difference_as_percent_of_the_mean_size": 56.6, "mean_absolute_difference_in_changes_between_members_as_percent_of_their_mean_size": null}, "DD-PBE0 against r²SCAN": {"on_each_member's_sign": {"agree": 6, "disagree": 0}, "on_each_pair's_order": {"agree": 0, "disagree": 0, "too_close_to_tell": 15}, "mean_difference": -4.03, "mean_absolute_difference_as_percent_of_the_mean_size": 72.9, "mean_absolute_difference_in_changes_between_members_as_percent_of_their_mean_size": null}, "HISS against r²SCAN": {"on_each_member's_sign": {"agree": 0, "disagree": 0, "too_close_to_tell": 6}, "on_each_pair's_order": {"agree": 0, "disagree": 0, "too_close_to_tell": 15}, "mean_difference": -5.67, "mean_absolute_difference_as_percent_of_the_mean_size": 102.4, "mean_absolute_difference_in_changes_between_members_as_percent_of_their_mean_size": null}, "HSE06, relaxed against r²SCAN": {"on_each_member's_sign": {"agree": 6, "disagree": 0}, "on_each_pair's_order": {"agree": 0, "disagree": 0, "too_close_to_tell": 15}, "mean_difference": -3.07, "mean_absolute_difference_as_percent_of_the_mean_size": 55.4, "mean_absolute_difference_in_changes_between_members_as_percent_of_their_mean_size": null}}}, {"quantity": "the mean over sites of the level (0/−2) from the conduction edge, in eV", "methods_and_checks": ["Plane-wave PAW DFT in our DFT code, in periodic amorphous cells of about 72 metal atoms that a learned potential quenched and r²SCAN relaxed. r²SCAN found the structures, and the hybrids are single points there. DD-PBE0 has 1/ε∞ of exact exchange, and HISS is a double range-separated hybrid. Each site is an O that was chosen at random, apart from its cell's others. \"HSE06, relaxed\" is no single point, but has each structure converged again in HSE06. At each charge DFT relaxed starting structures about the site. Where a first round of those gave a form of the wanted sort, with an even number of electrons, a learned potential proposed more. The lowest form of that sort was taken, which needn't be the lowest in the cell. Where hops were searched, it then settled, step by step, into any lower minimum that it reaches with its charge kept, either over less than 0.2 eV or, if that minimum is no hop away, by a way no higher than its lowest hop. The film wasn't annealed about it. At −2 the added O is an oxide ion like the rest, and is taken to be the one that is left over when all O are matched to the perfect film's sites by the least movement. At 0 two O are bonded, as a peroxide. The first starts lay within about 3.5 Å of the chosen O, and were followed wherever they relaxed to. The charge −1, which has one hole within 4.2 Å of the added O, was searched from their forms. A single hole counts as trapped if two atoms have at least 0.45 of its spin in r²SCAN, by Hirshfeld's moments. r²SCAN tends to spread a hole, and to distort the film too little about it. It may find none where a hybrid would, and the hybrids' single points may bind one too weakly. That, or a missed form, would make the correlation energy U too low. So a hole was also relaxed in HSE06 directly, with the metals pushed back from one O near the defect, and the spin set there. It began from r²SCAN's lowest minimum, or from the form with no hole, and r²SCAN's starts may include its result. In \"HSE06, relaxed\", levels and comparisons between sites take the lower of the two forms, unless that hole went over 4.2 Å away. Where it's over 0.1 eV the lower, those comparisons leave out the other methods' values that involve this charge, as a film's means always do. They leave out those values in every method where HSE06's hole didn't stay at the defect, and r²SCAN's lies over 0.2 eV above one that spread or went elsewhere. A formation energy has the Fermi level at the same method's conduction edge, counts O from ½O₂ at rest, and has Kumagai and Oba's correction for a charge's images. A level (q/q′) is the Fermi level at which those charges' lowest forms tie. Unless they say otherwise, levels are counted from the same method's conduction edge in the perfect cell, with its atoms at rest, so a positive one is in the band. The valence edge is that cell's highest filled level, and a level under it means that the holes would rather be in the band. Two charges' forms may lie at different places, and what is calculated from both then includes the energy of that move. A site that has no such form, as one that traps nothing, has no value. Two sites that lead to one form count once. The methods share their sites, so they can agree on a difference that is only the sites' scatter. At 30 sites of ten such defects in three compositions, r²SCAN's search was repeated with up to twice the starts and other random shakes. Of their 55 forms, 51 kept their energy within 0.05 eV. The other four differed by 0.3 to 0.5 eV (20 to 35% of r²SCAN's mean gap), two each way, so a search can miss a lower form. In cells four times as large, relaxed again in r²SCAN at the lower cutoff and with no new search, 55 formation energies moved by 0.13 eV, and 39 levels by 0.12 (root mean squares; both about 9% of that gap). Those of charged added O, of two holes and of two trapped electrons moved by up to 0.5. At the same structures, 16 r²SCAN levels differed in VASP by 0.04 eV, and 47 formation energies by 0.08 (root mean squares; 3 and 6% of that gap). From each method's conduction edge, 27 two-electron levels of added O, and of N, F or Cl in an O's place, lay on average 0.60 eV higher in r²SCAN than in the RPA with G₀W₀'s edge, and 0.42 higher in HSE06 (20 and 14% of G₀W₀'s gap). DD-PBE0's and HISS's differed from the RPA's by 2 and 4% of it (root mean squares). No energy or level of this defect in an amorphous film was compared with a measurement, so those and their trends with composition are unchecked. We found no sound measured energy of a peroxide of In, Ga or Zn. In crystals, the enthalpies of making Li₂O₂, SrO₂ and BaO₂ from their metals' oxides and O₂ were compared with measured ones, at 298 K and with r²SCAN's harmonic modes. HSE06's were too high by 0.29 eV for each added O (a root mean square; 49% of their size), which misses our bar of 0.2 eV, DD-PBE0's by 49%, HISS's by 41% and r²SCAN's by 27%. HSE06's changes between metals were off by 17% of the measured changes, within our bar of 50%. HSE06's gap of amorphous InGaZnO₄ is 21% under measured ones, and DD-PBE0's and HISS's are 8 to 9% over."], "members": [{"member": "In:Ga:Zn = 0:1:0, cooled at 10 K/ps", "note": "Over 16 of 16 sites, with a standard error of about 0.04. Hops were searched at 16 sites, which lets a form settle lower.", "r²SCAN": -1.44, "HSE06": -1.67, "DD-PBE0": -2.22, "HISS": -2.13, "HSE06, relaxed": -1.69}, {"member": "In:Ga:Zn = 0:5:1, cooled at 10 K/ps", "note": "Over 16 of 16 sites, with a standard error of about 0.05. Hops were searched at 16 sites, which lets a form settle lower.", "r²SCAN": -1.49, "HSE06": -1.71, "DD-PBE0": -2.26, "HISS": -2.14, "HSE06, relaxed": -1.73}, {"member": "In:Ga:Zn = 0:2:1, cooled at 10 K/ps", "note": "Over 16 of 16 sites, with a standard error of about 0.04. Hops were searched at 16 sites, which lets a form settle lower.", "r²SCAN": -1.42, "HSE06": -1.65, "DD-PBE0": -2.22, "HISS": -2.06, "HSE06, relaxed": -1.67}, {"member": "In:Ga:Zn = 0:1:1, cooled at 10 K/ps", "note": "Over 16 of 16 sites, with a standard error of about 0.04. Hops were searched at 14 sites, which lets a form settle lower.", "r²SCAN": -1.24, "HSE06": -1.47, "DD-PBE0": -2.0, "HISS": -1.87, "HSE06, relaxed": -1.48}, {"member": "In:Ga:Zn = 0:1:2, cooled at 30 K/ps", "note": "Over 14 of 14 sites, with a standard error of about 0.06. Hops were searched at 14 sites, which lets a form settle lower.", "r²SCAN": -1.15, "HSE06": -1.38, "DD-PBE0": -1.89, "HISS": -1.8, "HSE06, relaxed": -1.39}, {"member": "In:Ga:Zn = 0:1:5, cooled at 30 K/ps", "note": "Over 14 of 14 sites, with a standard error of about 0.03. Hops were searched at 14 sites, which lets a form settle lower.", "r²SCAN": -0.95, "HSE06": -1.17, "DD-PBE0": -1.62, "HISS": -1.57, "HSE06, relaxed": -1.18}], "agreement": {"margin": 0.09, "all methods": {"on_each_member's_sign": {"agree": 6, "disagree": 0}, "on_each_pair's_order": {"agree": 11, "disagree": 0, "too_close_to_tell": 4}}, "HSE06 against r²SCAN": {"on_each_member's_sign": {"agree": 6, "disagree": 0}, "on_each_pair's_order": {"agree": 11, "disagree": 0, "too_close_to_tell": 4}, "mean_difference": -0.227, "mean_absolute_difference_as_percent_of_the_mean_size": 17.7, "mean_absolute_difference_in_changes_between_members_as_percent_of_their_mean_size": 2.1}, "DD-PBE0 against r²SCAN": {"on_each_member's_sign": {"agree": 6, "disagree": 0}, "on_each_pair's_order": {"agree": 11, "disagree": 0, "too_close_to_tell": 4}, "mean_difference": -0.753, "mean_absolute_difference_as_percent_of_the_mean_size": 58.8, "mean_absolute_difference_in_changes_between_members_as_percent_of_their_mean_size": 20.8}, "HISS against r²SCAN": {"on_each_member's_sign": {"agree": 6, "disagree": 0}, "on_each_pair's_order": {"agree": 11, "disagree": 0, "too_close_to_tell": 4}, "mean_difference": -0.647, "mean_absolute_difference_as_percent_of_the_mean_size": 50.5, "mean_absolute_difference_in_changes_between_members_as_percent_of_their_mean_size": 11.2}, "HSE06, relaxed against r²SCAN": {"on_each_member's_sign": {"agree": 6, "disagree": 0}, "on_each_pair's_order": {"agree": 11, "disagree": 0, "too_close_to_tell": 4}, "mean_difference": -0.242, "mean_absolute_difference_as_percent_of_the_mean_size": 18.9, "mean_absolute_difference_in_changes_between_members_as_percent_of_their_mean_size": 3.5}}}, {"quantity": "the mean over sites of the level (0/−1) from the conduction edge, in eV", "methods_and_checks": ["Plane-wave PAW DFT in our DFT code, in periodic amorphous cells of about 72 metal atoms that a learned potential quenched and r²SCAN relaxed. r²SCAN found the structures, and the hybrids are single points there. DD-PBE0 has 1/ε∞ of exact exchange, and HISS is a double range-separated hybrid. Each site is an O that was chosen at random, apart from its cell's others. \"HSE06, relaxed\" is no single point, but has each structure converged again in HSE06. At each charge DFT relaxed starting structures about the site. Where a first round of those gave a form of the wanted sort, with an even number of electrons, a learned potential proposed more. The lowest form of that sort was taken, which needn't be the lowest in the cell. Where hops were searched, it then settled, step by step, into any lower minimum that it reaches with its charge kept, either over less than 0.2 eV or, if that minimum is no hop away, by a way no higher than its lowest hop. The film wasn't annealed about it. At −2 the added O is an oxide ion like the rest, and is taken to be the one that is left over when all O are matched to the perfect film's sites by the least movement. At 0 two O are bonded, as a peroxide. The first starts lay within about 3.5 Å of the chosen O, and were followed wherever they relaxed to. The charge −1, which has one hole within 4.2 Å of the added O, was searched from their forms. A single hole counts as trapped if two atoms have at least 0.45 of its spin in r²SCAN, by Hirshfeld's moments. r²SCAN tends to spread a hole, and to distort the film too little about it. It may find none where a hybrid would, and the hybrids' single points may bind one too weakly. That, or a missed form, would make the correlation energy U too low. So a hole was also relaxed in HSE06 directly, with the metals pushed back from one O near the defect, and the spin set there. It began from r²SCAN's lowest minimum, or from the form with no hole, and r²SCAN's starts may include its result. In \"HSE06, relaxed\", levels and comparisons between sites take the lower of the two forms, unless that hole went over 4.2 Å away. Where it's over 0.1 eV the lower, those comparisons leave out the other methods' values that involve this charge, as a film's means always do. They leave out those values in every method where HSE06's hole didn't stay at the defect, and r²SCAN's lies over 0.2 eV above one that spread or went elsewhere. A formation energy has the Fermi level at the same method's conduction edge, counts O from ½O₂ at rest, and has Kumagai and Oba's correction for a charge's images. A level (q/q′) is the Fermi level at which those charges' lowest forms tie. Unless they say otherwise, levels are counted from the same method's conduction edge in the perfect cell, with its atoms at rest, so a positive one is in the band. The valence edge is that cell's highest filled level, and a level under it means that the holes would rather be in the band. Two charges' forms may lie at different places, and what is calculated from both then includes the energy of that move. A site that has no such form, as one that traps nothing, has no value. Two sites that lead to one form count once. The methods share their sites, so they can agree on a difference that is only the sites' scatter. At 30 sites of ten such defects in three compositions, r²SCAN's search was repeated with up to twice the starts and other random shakes. Of their 55 forms, 51 kept their energy within 0.05 eV. The other four differed by 0.3 to 0.5 eV (20 to 35% of r²SCAN's mean gap), two each way, so a search can miss a lower form. In cells four times as large, relaxed again in r²SCAN at the lower cutoff and with no new search, 55 formation energies moved by 0.13 eV, and 39 levels by 0.12 (root mean squares; both about 9% of that gap). Those of charged added O, of two holes and of two trapped electrons moved by up to 0.5. At the same structures, 16 r²SCAN levels differed in VASP by 0.04 eV, and 47 formation energies by 0.08 (root mean squares; 3 and 6% of that gap). From each method's conduction edge, 27 two-electron levels of added O, and of N, F or Cl in an O's place, lay on average 0.60 eV higher in r²SCAN than in the RPA with G₀W₀'s edge, and 0.42 higher in HSE06 (20 and 14% of G₀W₀'s gap). DD-PBE0's and HISS's differed from the RPA's by 2 and 4% of it (root mean squares). No energy or level of this defect in an amorphous film was compared with a measurement, so those and their trends with composition are unchecked. We found no sound measured energy of a peroxide of In, Ga or Zn. In crystals, the enthalpies of making Li₂O₂, SrO₂ and BaO₂ from their metals' oxides and O₂ were compared with measured ones, at 298 K and with r²SCAN's harmonic modes. HSE06's were too high by 0.29 eV for each added O (a root mean square; 49% of their size), which misses our bar of 0.2 eV, DD-PBE0's by 49%, HISS's by 41% and r²SCAN's by 27%. HSE06's changes between metals were off by 17% of the measured changes, within our bar of 50%. HSE06's gap of amorphous InGaZnO₄ is 21% under measured ones, and DD-PBE0's and HISS's are 8 to 9% over."], "members": [{"member": "In:Ga:Zn = 0:1:0, cooled at 10 K/ps", "note": "Over 16 of 16 sites, with a standard error of about 0.06. Hops were searched at 16 sites, which lets a form settle lower.", "HSE06, relaxed": -1.26}, {"member": "In:Ga:Zn = 0:5:1, cooled at 10 K/ps", "note": "Over 16 of 16 sites, with a standard error of about 0.08. Hops were searched at 16 sites, which lets a form settle lower.", "HSE06, relaxed": -1.34}, {"member": "In:Ga:Zn = 0:2:1, cooled at 10 K/ps", "note": "Over 16 of 16 sites, with a standard error of about 0.06. Hops were searched at 16 sites, which lets a form settle lower.", "HSE06, relaxed": -1.31}, {"member": "In:Ga:Zn = 0:1:1, cooled at 10 K/ps", "note": "Over 16 of 16 sites, with a standard error of about 0.06. Hops were searched at 14 sites, which lets a form settle lower.", "HSE06, relaxed": -1.15}, {"member": "In:Ga:Zn = 0:1:2, cooled at 30 K/ps", "note": "Over 14 of 14 sites, with a standard error of about 0.11. Hops were searched at 14 sites, which lets a form settle lower.", "HSE06, relaxed": -1.07}, {"member": "In:Ga:Zn = 0:1:5, cooled at 30 K/ps", "note": "Over 14 of 14 sites, with a standard error of about 0.07. Hops were searched at 14 sites, which lets a form settle lower.", "HSE06, relaxed": -0.8}]}, {"quantity": "the mean over sites of the level (−1/−2) from the conduction edge, in eV", "methods_and_checks": ["Plane-wave PAW DFT in our DFT code, in periodic amorphous cells of about 72 metal atoms that a learned potential quenched and r²SCAN relaxed. r²SCAN found the structures, and the hybrids are single points there. DD-PBE0 has 1/ε∞ of exact exchange, and HISS is a double range-separated hybrid. Each site is an O that was chosen at random, apart from its cell's others. \"HSE06, relaxed\" is no single point, but has each structure converged again in HSE06. At each charge DFT relaxed starting structures about the site. Where a first round of those gave a form of the wanted sort, with an even number of electrons, a learned potential proposed more. The lowest form of that sort was taken, which needn't be the lowest in the cell. Where hops were searched, it then settled, step by step, into any lower minimum that it reaches with its charge kept, either over less than 0.2 eV or, if that minimum is no hop away, by a way no higher than its lowest hop. The film wasn't annealed about it. At −2 the added O is an oxide ion like the rest, and is taken to be the one that is left over when all O are matched to the perfect film's sites by the least movement. At 0 two O are bonded, as a peroxide. The first starts lay within about 3.5 Å of the chosen O, and were followed wherever they relaxed to. The charge −1, which has one hole within 4.2 Å of the added O, was searched from their forms. A single hole counts as trapped if two atoms have at least 0.45 of its spin in r²SCAN, by Hirshfeld's moments. r²SCAN tends to spread a hole, and to distort the film too little about it. It may find none where a hybrid would, and the hybrids' single points may bind one too weakly. That, or a missed form, would make the correlation energy U too low. So a hole was also relaxed in HSE06 directly, with the metals pushed back from one O near the defect, and the spin set there. It began from r²SCAN's lowest minimum, or from the form with no hole, and r²SCAN's starts may include its result. In \"HSE06, relaxed\", levels and comparisons between sites take the lower of the two forms, unless that hole went over 4.2 Å away. Where it's over 0.1 eV the lower, those comparisons leave out the other methods' values that involve this charge, as a film's means always do. They leave out those values in every method where HSE06's hole didn't stay at the defect, and r²SCAN's lies over 0.2 eV above one that spread or went elsewhere. A formation energy has the Fermi level at the same method's conduction edge, counts O from ½O₂ at rest, and has Kumagai and Oba's correction for a charge's images. A level (q/q′) is the Fermi level at which those charges' lowest forms tie. Unless they say otherwise, levels are counted from the same method's conduction edge in the perfect cell, with its atoms at rest, so a positive one is in the band. The valence edge is that cell's highest filled level, and a level under it means that the holes would rather be in the band. Two charges' forms may lie at different places, and what is calculated from both then includes the energy of that move. A site that has no such form, as one that traps nothing, has no value. Two sites that lead to one form count once. The methods share their sites, so they can agree on a difference that is only the sites' scatter. At 30 sites of ten such defects in three compositions, r²SCAN's search was repeated with up to twice the starts and other random shakes. Of their 55 forms, 51 kept their energy within 0.05 eV. The other four differed by 0.3 to 0.5 eV (20 to 35% of r²SCAN's mean gap), two each way, so a search can miss a lower form. In cells four times as large, relaxed again in r²SCAN at the lower cutoff and with no new search, 55 formation energies moved by 0.13 eV, and 39 levels by 0.12 (root mean squares; both about 9% of that gap). Those of charged added O, of two holes and of two trapped electrons moved by up to 0.5. At the same structures, 16 r²SCAN levels differed in VASP by 0.04 eV, and 47 formation energies by 0.08 (root mean squares; 3 and 6% of that gap). From each method's conduction edge, 27 two-electron levels of added O, and of N, F or Cl in an O's place, lay on average 0.60 eV higher in r²SCAN than in the RPA with G₀W₀'s edge, and 0.42 higher in HSE06 (20 and 14% of G₀W₀'s gap). DD-PBE0's and HISS's differed from the RPA's by 2 and 4% of it (root mean squares). No energy or level of this defect in an amorphous film was compared with a measurement, so those and their trends with composition are unchecked. We found no sound measured energy of a peroxide of In, Ga or Zn. In crystals, the enthalpies of making Li₂O₂, SrO₂ and BaO₂ from their metals' oxides and O₂ were compared with measured ones, at 298 K and with r²SCAN's harmonic modes. HSE06's were too high by 0.29 eV for each added O (a root mean square; 49% of their size), which misses our bar of 0.2 eV, DD-PBE0's by 49%, HISS's by 41% and r²SCAN's by 27%. HSE06's changes between metals were off by 17% of the measured changes, within our bar of 50%. HSE06's gap of amorphous InGaZnO₄ is 21% under measured ones, and DD-PBE0's and HISS's are 8 to 9% over."], "members": [{"member": "In:Ga:Zn = 0:1:0, cooled at 10 K/ps", "note": "Over 15 of 16 sites, with a standard error of about 0.06. Hops were searched at 16 sites, which lets a form settle lower.", "HSE06, relaxed": -2.13}, {"member": "In:Ga:Zn = 0:5:1, cooled at 10 K/ps", "note": "Over 14 of 16 sites, with a standard error of about 0.05. Hops were searched at 16 sites, which lets a form settle lower.", "HSE06, relaxed": -2.14}, {"member": "In:Ga:Zn = 0:2:1, cooled at 10 K/ps", "note": "Over 14 of 16 sites, with a standard error of about 0.09. Hops were searched at 16 sites, which lets a form settle lower.", "HSE06, relaxed": -2.03}, {"member": "In:Ga:Zn = 0:1:1, cooled at 10 K/ps", "note": "Over 14 of 16 sites, with a standard error of about 0.05. Hops were searched at 14 sites, which lets a form settle lower.", "HSE06, relaxed": -1.81}, {"member": "In:Ga:Zn = 0:1:2, cooled at 30 K/ps", "note": "Over 14 of 14 sites, with a standard error of about 0.06. Hops were searched at 14 sites, which lets a form settle lower.", "HSE06, relaxed": -1.72}, {"member": "In:Ga:Zn = 0:1:5, cooled at 30 K/ps", "note": "Over 14 of 14 sites, with a standard error of about 0.07. Hops were searched at 14 sites, which lets a form settle lower.", "HSE06, relaxed": -1.55}]}, {"quantity": "the mean over sites of the level (0/−2) over the valence edge, in eV", "methods_and_checks": ["Plane-wave PAW DFT in our DFT code, in periodic amorphous cells of about 72 metal atoms that a learned potential quenched and r²SCAN relaxed. r²SCAN found the structures, and the hybrids are single points there. DD-PBE0 has 1/ε∞ of exact exchange, and HISS is a double range-separated hybrid. Each site is an O that was chosen at random, apart from its cell's others. \"HSE06, relaxed\" is no single point, but has each structure converged again in HSE06. At each charge DFT relaxed starting structures about the site. Where a first round of those gave a form of the wanted sort, with an even number of electrons, a learned potential proposed more. The lowest form of that sort was taken, which needn't be the lowest in the cell. Where hops were searched, it then settled, step by step, into any lower minimum that it reaches with its charge kept, either over less than 0.2 eV or, if that minimum is no hop away, by a way no higher than its lowest hop. The film wasn't annealed about it. At −2 the added O is an oxide ion like the rest, and is taken to be the one that is left over when all O are matched to the perfect film's sites by the least movement. At 0 two O are bonded, as a peroxide. The first starts lay within about 3.5 Å of the chosen O, and were followed wherever they relaxed to. The charge −1, which has one hole within 4.2 Å of the added O, was searched from their forms. A single hole counts as trapped if two atoms have at least 0.45 of its spin in r²SCAN, by Hirshfeld's moments. r²SCAN tends to spread a hole, and to distort the film too little about it. It may find none where a hybrid would, and the hybrids' single points may bind one too weakly. That, or a missed form, would make the correlation energy U too low. So a hole was also relaxed in HSE06 directly, with the metals pushed back from one O near the defect, and the spin set there. It began from r²SCAN's lowest minimum, or from the form with no hole, and r²SCAN's starts may include its result. In \"HSE06, relaxed\", levels and comparisons between sites take the lower of the two forms, unless that hole went over 4.2 Å away. Where it's over 0.1 eV the lower, those comparisons leave out the other methods' values that involve this charge, as a film's means always do. They leave out those values in every method where HSE06's hole didn't stay at the defect, and r²SCAN's lies over 0.2 eV above one that spread or went elsewhere. A formation energy has the Fermi level at the same method's conduction edge, counts O from ½O₂ at rest, and has Kumagai and Oba's correction for a charge's images. A level (q/q′) is the Fermi level at which those charges' lowest forms tie. Unless they say otherwise, levels are counted from the same method's conduction edge in the perfect cell, with its atoms at rest, so a positive one is in the band. The valence edge is that cell's highest filled level, and a level under it means that the holes would rather be in the band. Two charges' forms may lie at different places, and what is calculated from both then includes the energy of that move. A site that has no such form, as one that traps nothing, has no value. Two sites that lead to one form count once. The methods share their sites, so they can agree on a difference that is only the sites' scatter. At 30 sites of ten such defects in three compositions, r²SCAN's search was repeated with up to twice the starts and other random shakes. Of their 55 forms, 51 kept their energy within 0.05 eV. The other four differed by 0.3 to 0.5 eV (20 to 35% of r²SCAN's mean gap), two each way, so a search can miss a lower form. In cells four times as large, relaxed again in r²SCAN at the lower cutoff and with no new search, 55 formation energies moved by 0.13 eV, and 39 levels by 0.12 (root mean squares; both about 9% of that gap). Those of charged added O, of two holes and of two trapped electrons moved by up to 0.5. At the same structures, 16 r²SCAN levels differed in VASP by 0.04 eV, and 47 formation energies by 0.08 (root mean squares; 3 and 6% of that gap). From each method's conduction edge, 27 two-electron levels of added O, and of N, F or Cl in an O's place, lay on average 0.60 eV higher in r²SCAN than in the RPA with G₀W₀'s edge, and 0.42 higher in HSE06 (20 and 14% of G₀W₀'s gap). DD-PBE0's and HISS's differed from the RPA's by 2 and 4% of it (root mean squares). No energy or level of this defect in an amorphous film was compared with a measurement, so those and their trends with composition are unchecked. We found no sound measured energy of a peroxide of In, Ga or Zn. In crystals, the enthalpies of making Li₂O₂, SrO₂ and BaO₂ from their metals' oxides and O₂ were compared with measured ones, at 298 K and with r²SCAN's harmonic modes. HSE06's were too high by 0.29 eV for each added O (a root mean square; 49% of their size), which misses our bar of 0.2 eV, DD-PBE0's by 49%, HISS's by 41% and r²SCAN's by 27%. HSE06's changes between metals were off by 17% of the measured changes, within our bar of 50%. HSE06's gap of amorphous InGaZnO₄ is 21% under measured ones, and DD-PBE0's and HISS's are 8 to 9% over."], "members": [{"member": "In:Ga:Zn = 0:1:0, cooled at 10 K/ps", "note": "Over 16 of 16 sites, with a standard error of about 0.05. Hops were searched at 16 sites, which lets a form settle lower.", "r²SCAN": 0.96, "HSE06": 1.89, "DD-PBE0": 2.64, "HISS": 2.49, "HSE06, relaxed": 1.9}, {"member": "In:Ga:Zn = 0:5:1, cooled at 10 K/ps", "note": "Over 16 of 16 sites, with a standard error of about 0.05. Hops were searched at 16 sites, which lets a form settle lower.", "r²SCAN": 0.71, "HSE06": 1.69, "DD-PBE0": 2.46, "HISS": 2.25, "HSE06, relaxed": 1.71}, {"member": "In:Ga:Zn = 0:2:1, cooled at 10 K/ps", "note": "Over 16 of 16 sites, with a standard error of about 0.07. Hops were searched at 16 sites, which lets a form settle lower.", "r²SCAN": 0.43, "HSE06": 1.42, "DD-PBE0": 2.2, "HISS": 1.96, "HSE06, relaxed": 1.43}, {"member": "In:Ga:Zn = 0:1:1, cooled at 10 K/ps", "note": "Over 16 of 16 sites, with a standard error of about 0.05. Hops were searched at 14 sites, which lets a form settle lower.", "r²SCAN": 0.47, "HSE06": 1.47, "DD-PBE0": 2.21, "HISS": 1.99, "HSE06, relaxed": 1.49}, {"member": "In:Ga:Zn = 0:1:2, cooled at 30 K/ps", "note": "Over 14 of 14 sites, with a standard error of about 0.07. Hops were searched at 14 sites, which lets a form settle lower.", "r²SCAN": 0.38, "HSE06": 1.36, "DD-PBE0": 2.07, "HISS": 1.85, "HSE06, relaxed": 1.39}, {"member": "In:Ga:Zn = 0:1:5, cooled at 30 K/ps", "note": "Over 14 of 14 sites, with a standard error of about 0.04. Hops were searched at 14 sites, which lets a form settle lower.", "r²SCAN": 0.37, "HSE06": 1.35, "DD-PBE0": 1.97, "HISS": 1.84, "HSE06, relaxed": 1.37}], "agreement": {"margin": 0.11, "all methods": {"on_each_member's_sign": {"agree": 6, "disagree": 0}, "on_each_pair's_order": {"agree": 9, "disagree": 0, "too_close_to_tell": 6}}, "HSE06 against r²SCAN": {"on_each_member's_sign": {"agree": 6, "disagree": 0}, "on_each_pair's_order": {"agree": 9, "disagree": 0, "too_close_to_tell": 6}, "mean_difference": 0.977, "mean_absolute_difference_as_percent_of_the_mean_size": 176.5, "mean_absolute_difference_in_changes_between_members_as_percent_of_their_mean_size": 9.5}, "DD-PBE0 against r²SCAN": {"on_each_member's_sign": {"agree": 6, "disagree": 0}, "on_each_pair's_order": {"agree": 9, "disagree": 0, "too_close_to_tell": 6}, "mean_difference": 1.71, "mean_absolute_difference_as_percent_of_the_mean_size": 308.1, "mean_absolute_difference_in_changes_between_members_as_percent_of_their_mean_size": 27.9}, "HISS against r²SCAN": {"on_each_member's_sign": {"agree": 6, "disagree": 0}, "on_each_pair's_order": {"agree": 9, "disagree": 0, "too_close_to_tell": 6}, "mean_difference": 1.51, "mean_absolute_difference_as_percent_of_the_mean_size": 272.9, "mean_absolute_difference_in_changes_between_members_as_percent_of_their_mean_size": 13.6}, "HSE06, relaxed against r²SCAN": {"on_each_member's_sign": {"agree": 6, "disagree": 0}, "on_each_pair's_order": {"agree": 9, "disagree": 0, "too_close_to_tell": 6}, "mean_difference": 0.995, "mean_absolute_difference_as_percent_of_the_mean_size": 179.8, "mean_absolute_difference_in_changes_between_members_as_percent_of_their_mean_size": 10.8}}}, {"quantity": "the mean over sites of the level (0/−1) over the valence edge, in eV", "methods_and_checks": ["Plane-wave PAW DFT in our DFT code, in periodic amorphous cells of about 72 metal atoms that a learned potential quenched and r²SCAN relaxed. r²SCAN found the structures, and the hybrids are single points there. DD-PBE0 has 1/ε∞ of exact exchange, and HISS is a double range-separated hybrid. Each site is an O that was chosen at random, apart from its cell's others. \"HSE06, relaxed\" is no single point, but has each structure converged again in HSE06. At each charge DFT relaxed starting structures about the site. Where a first round of those gave a form of the wanted sort, with an even number of electrons, a learned potential proposed more. The lowest form of that sort was taken, which needn't be the lowest in the cell. Where hops were searched, it then settled, step by step, into any lower minimum that it reaches with its charge kept, either over less than 0.2 eV or, if that minimum is no hop away, by a way no higher than its lowest hop. The film wasn't annealed about it. At −2 the added O is an oxide ion like the rest, and is taken to be the one that is left over when all O are matched to the perfect film's sites by the least movement. At 0 two O are bonded, as a peroxide. The first starts lay within about 3.5 Å of the chosen O, and were followed wherever they relaxed to. The charge −1, which has one hole within 4.2 Å of the added O, was searched from their forms. A single hole counts as trapped if two atoms have at least 0.45 of its spin in r²SCAN, by Hirshfeld's moments. r²SCAN tends to spread a hole, and to distort the film too little about it. It may find none where a hybrid would, and the hybrids' single points may bind one too weakly. That, or a missed form, would make the correlation energy U too low. So a hole was also relaxed in HSE06 directly, with the metals pushed back from one O near the defect, and the spin set there. It began from r²SCAN's lowest minimum, or from the form with no hole, and r²SCAN's starts may include its result. In \"HSE06, relaxed\", levels and comparisons between sites take the lower of the two forms, unless that hole went over 4.2 Å away. Where it's over 0.1 eV the lower, those comparisons leave out the other methods' values that involve this charge, as a film's means always do. They leave out those values in every method where HSE06's hole didn't stay at the defect, and r²SCAN's lies over 0.2 eV above one that spread or went elsewhere. A formation energy has the Fermi level at the same method's conduction edge, counts O from ½O₂ at rest, and has Kumagai and Oba's correction for a charge's images. A level (q/q′) is the Fermi level at which those charges' lowest forms tie. Unless they say otherwise, levels are counted from the same method's conduction edge in the perfect cell, with its atoms at rest, so a positive one is in the band. The valence edge is that cell's highest filled level, and a level under it means that the holes would rather be in the band. Two charges' forms may lie at different places, and what is calculated from both then includes the energy of that move. A site that has no such form, as one that traps nothing, has no value. Two sites that lead to one form count once. The methods share their sites, so they can agree on a difference that is only the sites' scatter. At 30 sites of ten such defects in three compositions, r²SCAN's search was repeated with up to twice the starts and other random shakes. Of their 55 forms, 51 kept their energy within 0.05 eV. The other four differed by 0.3 to 0.5 eV (20 to 35% of r²SCAN's mean gap), two each way, so a search can miss a lower form. In cells four times as large, relaxed again in r²SCAN at the lower cutoff and with no new search, 55 formation energies moved by 0.13 eV, and 39 levels by 0.12 (root mean squares; both about 9% of that gap). Those of charged added O, of two holes and of two trapped electrons moved by up to 0.5. At the same structures, 16 r²SCAN levels differed in VASP by 0.04 eV, and 47 formation energies by 0.08 (root mean squares; 3 and 6% of that gap). From each method's conduction edge, 27 two-electron levels of added O, and of N, F or Cl in an O's place, lay on average 0.60 eV higher in r²SCAN than in the RPA with G₀W₀'s edge, and 0.42 higher in HSE06 (20 and 14% of G₀W₀'s gap). DD-PBE0's and HISS's differed from the RPA's by 2 and 4% of it (root mean squares). No energy or level of this defect in an amorphous film was compared with a measurement, so those and their trends with composition are unchecked. We found no sound measured energy of a peroxide of In, Ga or Zn. In crystals, the enthalpies of making Li₂O₂, SrO₂ and BaO₂ from their metals' oxides and O₂ were compared with measured ones, at 298 K and with r²SCAN's harmonic modes. HSE06's were too high by 0.29 eV for each added O (a root mean square; 49% of their size), which misses our bar of 0.2 eV, DD-PBE0's by 49%, HISS's by 41% and r²SCAN's by 27%. HSE06's changes between metals were off by 17% of the measured changes, within our bar of 50%. HSE06's gap of amorphous InGaZnO₄ is 21% under measured ones, and DD-PBE0's and HISS's are 8 to 9% over."], "members": [{"member": "In:Ga:Zn = 0:1:0, cooled at 10 K/ps", "note": "Over 16 of 16 sites, with a standard error of about 0.06. Hops were searched at 16 sites, which lets a form settle lower.", "HSE06, relaxed": 2.33}, {"member": "In:Ga:Zn = 0:5:1, cooled at 10 K/ps", "note": "Over 16 of 16 sites, with a standard error of about 0.08. Hops were searched at 16 sites, which lets a form settle lower.", "HSE06, relaxed": 2.1}, {"member": "In:Ga:Zn = 0:2:1, cooled at 10 K/ps", "note": "Over 16 of 16 sites, with a standard error of about 0.09. Hops were searched at 16 sites, which lets a form settle lower.", "HSE06, relaxed": 1.79}, {"member": "In:Ga:Zn = 0:1:1, cooled at 10 K/ps", "note": "Over 16 of 16 sites, with a standard error of about 0.06. Hops were searched at 14 sites, which lets a form settle lower.", "HSE06, relaxed": 1.81}, {"member": "In:Ga:Zn = 0:1:2, cooled at 30 K/ps", "note": "Over 14 of 14 sites, with a standard error of about 0.12. Hops were searched at 14 sites, which lets a form settle lower.", "HSE06, relaxed": 1.71}, {"member": "In:Ga:Zn = 0:1:5, cooled at 30 K/ps", "note": "Over 14 of 14 sites, with a standard error of about 0.07. Hops were searched at 14 sites, which lets a form settle lower.", "HSE06, relaxed": 1.74}]}, {"quantity": "the mean over sites of the level (−1/−2) over the valence edge, in eV", "methods_and_checks": ["Plane-wave PAW DFT in our DFT code, in periodic amorphous cells of about 72 metal atoms that a learned potential quenched and r²SCAN relaxed. r²SCAN found the structures, and the hybrids are single points there. DD-PBE0 has 1/ε∞ of exact exchange, and HISS is a double range-separated hybrid. Each site is an O that was chosen at random, apart from its cell's others. \"HSE06, relaxed\" is no single point, but has each structure converged again in HSE06. At each charge DFT relaxed starting structures about the site. Where a first round of those gave a form of the wanted sort, with an even number of electrons, a learned potential proposed more. The lowest form of that sort was taken, which needn't be the lowest in the cell. Where hops were searched, it then settled, step by step, into any lower minimum that it reaches with its charge kept, either over less than 0.2 eV or, if that minimum is no hop away, by a way no higher than its lowest hop. The film wasn't annealed about it. At −2 the added O is an oxide ion like the rest, and is taken to be the one that is left over when all O are matched to the perfect film's sites by the least movement. At 0 two O are bonded, as a peroxide. The first starts lay within about 3.5 Å of the chosen O, and were followed wherever they relaxed to. The charge −1, which has one hole within 4.2 Å of the added O, was searched from their forms. A single hole counts as trapped if two atoms have at least 0.45 of its spin in r²SCAN, by Hirshfeld's moments. r²SCAN tends to spread a hole, and to distort the film too little about it. It may find none where a hybrid would, and the hybrids' single points may bind one too weakly. That, or a missed form, would make the correlation energy U too low. So a hole was also relaxed in HSE06 directly, with the metals pushed back from one O near the defect, and the spin set there. It began from r²SCAN's lowest minimum, or from the form with no hole, and r²SCAN's starts may include its result. In \"HSE06, relaxed\", levels and comparisons between sites take the lower of the two forms, unless that hole went over 4.2 Å away. Where it's over 0.1 eV the lower, those comparisons leave out the other methods' values that involve this charge, as a film's means always do. They leave out those values in every method where HSE06's hole didn't stay at the defect, and r²SCAN's lies over 0.2 eV above one that spread or went elsewhere. A formation energy has the Fermi level at the same method's conduction edge, counts O from ½O₂ at rest, and has Kumagai and Oba's correction for a charge's images. A level (q/q′) is the Fermi level at which those charges' lowest forms tie. Unless they say otherwise, levels are counted from the same method's conduction edge in the perfect cell, with its atoms at rest, so a positive one is in the band. The valence edge is that cell's highest filled level, and a level under it means that the holes would rather be in the band. Two charges' forms may lie at different places, and what is calculated from both then includes the energy of that move. A site that has no such form, as one that traps nothing, has no value. Two sites that lead to one form count once. The methods share their sites, so they can agree on a difference that is only the sites' scatter. At 30 sites of ten such defects in three compositions, r²SCAN's search was repeated with up to twice the starts and other random shakes. Of their 55 forms, 51 kept their energy within 0.05 eV. The other four differed by 0.3 to 0.5 eV (20 to 35% of r²SCAN's mean gap), two each way, so a search can miss a lower form. In cells four times as large, relaxed again in r²SCAN at the lower cutoff and with no new search, 55 formation energies moved by 0.13 eV, and 39 levels by 0.12 (root mean squares; both about 9% of that gap). Those of charged added O, of two holes and of two trapped electrons moved by up to 0.5. At the same structures, 16 r²SCAN levels differed in VASP by 0.04 eV, and 47 formation energies by 0.08 (root mean squares; 3 and 6% of that gap). From each method's conduction edge, 27 two-electron levels of added O, and of N, F or Cl in an O's place, lay on average 0.60 eV higher in r²SCAN than in the RPA with G₀W₀'s edge, and 0.42 higher in HSE06 (20 and 14% of G₀W₀'s gap). DD-PBE0's and HISS's differed from the RPA's by 2 and 4% of it (root mean squares). No energy or level of this defect in an amorphous film was compared with a measurement, so those and their trends with composition are unchecked. We found no sound measured energy of a peroxide of In, Ga or Zn. In crystals, the enthalpies of making Li₂O₂, SrO₂ and BaO₂ from their metals' oxides and O₂ were compared with measured ones, at 298 K and with r²SCAN's harmonic modes. HSE06's were too high by 0.29 eV for each added O (a root mean square; 49% of their size), which misses our bar of 0.2 eV, DD-PBE0's by 49%, HISS's by 41% and r²SCAN's by 27%. HSE06's changes between metals were off by 17% of the measured changes, within our bar of 50%. HSE06's gap of amorphous InGaZnO₄ is 21% under measured ones, and DD-PBE0's and HISS's are 8 to 9% over."], "members": [{"member": "In:Ga:Zn = 0:1:0, cooled at 10 K/ps", "note": "Over 15 of 16 sites, with a standard error of about 0.07. Hops were searched at 16 sites, which lets a form settle lower.", "HSE06, relaxed": 1.47}, {"member": "In:Ga:Zn = 0:5:1, cooled at 10 K/ps", "note": "Over 14 of 16 sites, with a standard error of about 0.06. Hops were searched at 16 sites, which lets a form settle lower.", "HSE06, relaxed": 1.29}, {"member": "In:Ga:Zn = 0:2:1, cooled at 10 K/ps", "note": "Over 14 of 16 sites, with a standard error of about 0.09. Hops were searched at 16 sites, which lets a form settle lower.", "HSE06, relaxed": 1.08}, {"member": "In:Ga:Zn = 0:1:1, cooled at 10 K/ps", "note": "Over 14 of 16 sites, with a standard error of about 0.07. Hops were searched at 14 sites, which lets a form settle lower.", "HSE06, relaxed": 1.15}, {"member": "In:Ga:Zn = 0:1:2, cooled at 30 K/ps", "note": "Over 14 of 14 sites, with a standard error of about 0.06. Hops were searched at 14 sites, which lets a form settle lower.", "HSE06, relaxed": 1.06}, {"member": "In:Ga:Zn = 0:1:5, cooled at 30 K/ps", "note": "Over 14 of 14 sites, with a standard error of about 0.07. Hops were searched at 14 sites, which lets a form settle lower.", "HSE06, relaxed": 0.99}]}, {"quantity": "the mean over sites of the correlation energy U, which is the second electron's level less the first's, in eV", "methods_and_checks": ["Plane-wave PAW DFT in our DFT code, in periodic amorphous cells of about 72 metal atoms that a learned potential quenched and r²SCAN relaxed. r²SCAN found the structures, and the hybrids are single points there. DD-PBE0 has 1/ε∞ of exact exchange, and HISS is a double range-separated hybrid. Each site is an O that was chosen at random, apart from its cell's others. \"HSE06, relaxed\" is no single point, but has each structure converged again in HSE06. At each charge DFT relaxed starting structures about the site. Where a first round of those gave a form of the wanted sort, with an even number of electrons, a learned potential proposed more. The lowest form of that sort was taken, which needn't be the lowest in the cell. Where hops were searched, it then settled, step by step, into any lower minimum that it reaches with its charge kept, either over less than 0.2 eV or, if that minimum is no hop away, by a way no higher than its lowest hop. The film wasn't annealed about it. At −2 the added O is an oxide ion like the rest, and is taken to be the one that is left over when all O are matched to the perfect film's sites by the least movement. At 0 two O are bonded, as a peroxide. The first starts lay within about 3.5 Å of the chosen O, and were followed wherever they relaxed to. The charge −1, which has one hole within 4.2 Å of the added O, was searched from their forms. A single hole counts as trapped if two atoms have at least 0.45 of its spin in r²SCAN, by Hirshfeld's moments. r²SCAN tends to spread a hole, and to distort the film too little about it. It may find none where a hybrid would, and the hybrids' single points may bind one too weakly. That, or a missed form, would make the correlation energy U too low. So a hole was also relaxed in HSE06 directly, with the metals pushed back from one O near the defect, and the spin set there. It began from r²SCAN's lowest minimum, or from the form with no hole, and r²SCAN's starts may include its result. In \"HSE06, relaxed\", levels and comparisons between sites take the lower of the two forms, unless that hole went over 4.2 Å away. Where it's over 0.1 eV the lower, those comparisons leave out the other methods' values that involve this charge, as a film's means always do. They leave out those values in every method where HSE06's hole didn't stay at the defect, and r²SCAN's lies over 0.2 eV above one that spread or went elsewhere. A formation energy has the Fermi level at the same method's conduction edge, counts O from ½O₂ at rest, and has Kumagai and Oba's correction for a charge's images. A level (q/q′) is the Fermi level at which those charges' lowest forms tie. Unless they say otherwise, levels are counted from the same method's conduction edge in the perfect cell, with its atoms at rest, so a positive one is in the band. The valence edge is that cell's highest filled level, and a level under it means that the holes would rather be in the band. Two charges' forms may lie at different places, and what is calculated from both then includes the energy of that move. A site that has no such form, as one that traps nothing, has no value. Two sites that lead to one form count once. The methods share their sites, so they can agree on a difference that is only the sites' scatter. At 30 sites of ten such defects in three compositions, r²SCAN's search was repeated with up to twice the starts and other random shakes. Of their 55 forms, 51 kept their energy within 0.05 eV. The other four differed by 0.3 to 0.5 eV (20 to 35% of r²SCAN's mean gap), two each way, so a search can miss a lower form. In cells four times as large, relaxed again in r²SCAN at the lower cutoff and with no new search, 55 formation energies moved by 0.13 eV, and 39 levels by 0.12 (root mean squares; both about 9% of that gap). Those of charged added O, of two holes and of two trapped electrons moved by up to 0.5. At the same structures, 16 r²SCAN levels differed in VASP by 0.04 eV, and 47 formation energies by 0.08 (root mean squares; 3 and 6% of that gap). From each method's conduction edge, 27 two-electron levels of added O, and of N, F or Cl in an O's place, lay on average 0.60 eV higher in r²SCAN than in the RPA with G₀W₀'s edge, and 0.42 higher in HSE06 (20 and 14% of G₀W₀'s gap). DD-PBE0's and HISS's differed from the RPA's by 2 and 4% of it (root mean squares). No energy or level of this defect in an amorphous film was compared with a measurement, so those and their trends with composition are unchecked. We found no sound measured energy of a peroxide of In, Ga or Zn. In crystals, the enthalpies of making Li₂O₂, SrO₂ and BaO₂ from their metals' oxides and O₂ were compared with measured ones, at 298 K and with r²SCAN's harmonic modes. HSE06's were too high by 0.29 eV for each added O (a root mean square; 49% of their size), which misses our bar of 0.2 eV, DD-PBE0's by 49%, HISS's by 41% and r²SCAN's by 27%. HSE06's changes between metals were off by 17% of the measured changes, within our bar of 50%. HSE06's gap of amorphous InGaZnO₄ is 21% under measured ones, and DD-PBE0's and HISS's are 8 to 9% over."], "members": [{"member": "In:Ga:Zn = 0:1:0, cooled at 10 K/ps", "note": "Over 16 of 16 sites, with a standard error of about 0.08. Hops were searched at 16 sites, which lets a form settle lower.", "HSE06, relaxed": -0.86}, {"member": "In:Ga:Zn = 0:5:1, cooled at 10 K/ps", "note": "Over 16 of 16 sites, with a standard error of about 0.09. Hops were searched at 16 sites, which lets a form settle lower.", "HSE06, relaxed": -0.78}, {"member": "In:Ga:Zn = 0:2:1, cooled at 10 K/ps", "note": "Over 16 of 16 sites, with a standard error of about 0.11. Hops were searched at 16 sites, which lets a form settle lower.", "HSE06, relaxed": -0.72}, {"member": "In:Ga:Zn = 0:1:1, cooled at 10 K/ps", "note": "Over 16 of 16 sites, with a standard error of about 0.07. Hops were searched at 14 sites, which lets a form settle lower.", "HSE06, relaxed": -0.66}, {"member": "In:Ga:Zn = 0:1:2, cooled at 30 K/ps", "note": "Over 14 of 14 sites, with a standard error of about 0.12. Hops were searched at 14 sites, which lets a form settle lower.", "HSE06, relaxed": -0.65}, {"member": "In:Ga:Zn = 0:1:5, cooled at 30 K/ps", "note": "Over 14 of 14 sites, with a standard error of about 0.13. Hops were searched at 14 sites, which lets a form settle lower.", "HSE06, relaxed": -0.75}]}, {"quantity": "the mean over sites of the formation energy at charge 0, in eV", "methods_and_checks": ["Plane-wave PAW DFT in our DFT code, in periodic amorphous cells of about 72 metal atoms that a learned potential quenched and r²SCAN relaxed. r²SCAN found the structures, and the hybrids are single points there. DD-PBE0 has 1/ε∞ of exact exchange, and HISS is a double range-separated hybrid. Each site is an O that was chosen at random, apart from its cell's others. \"HSE06, relaxed\" is no single point, but has each structure converged again in HSE06. At each charge DFT relaxed starting structures about the site. Where a first round of those gave a form of the wanted sort, with an even number of electrons, a learned potential proposed more. The lowest form of that sort was taken, which needn't be the lowest in the cell. Where hops were searched, it then settled, step by step, into any lower minimum that it reaches with its charge kept, either over less than 0.2 eV or, if that minimum is no hop away, by a way no higher than its lowest hop. The film wasn't annealed about it. At −2 the added O is an oxide ion like the rest, and is taken to be the one that is left over when all O are matched to the perfect film's sites by the least movement. At 0 two O are bonded, as a peroxide. The first starts lay within about 3.5 Å of the chosen O, and were followed wherever they relaxed to. The charge −1, which has one hole within 4.2 Å of the added O, was searched from their forms. A single hole counts as trapped if two atoms have at least 0.45 of its spin in r²SCAN, by Hirshfeld's moments. r²SCAN tends to spread a hole, and to distort the film too little about it. It may find none where a hybrid would, and the hybrids' single points may bind one too weakly. That, or a missed form, would make the correlation energy U too low. So a hole was also relaxed in HSE06 directly, with the metals pushed back from one O near the defect, and the spin set there. It began from r²SCAN's lowest minimum, or from the form with no hole, and r²SCAN's starts may include its result. In \"HSE06, relaxed\", levels and comparisons between sites take the lower of the two forms, unless that hole went over 4.2 Å away. Where it's over 0.1 eV the lower, those comparisons leave out the other methods' values that involve this charge, as a film's means always do. They leave out those values in every method where HSE06's hole didn't stay at the defect, and r²SCAN's lies over 0.2 eV above one that spread or went elsewhere. A formation energy has the Fermi level at the same method's conduction edge, counts O from ½O₂ at rest, and has Kumagai and Oba's correction for a charge's images. A level (q/q′) is the Fermi level at which those charges' lowest forms tie. Unless they say otherwise, levels are counted from the same method's conduction edge in the perfect cell, with its atoms at rest, so a positive one is in the band. The valence edge is that cell's highest filled level, and a level under it means that the holes would rather be in the band. Two charges' forms may lie at different places, and what is calculated from both then includes the energy of that move. A site that has no such form, as one that traps nothing, has no value. Two sites that lead to one form count once. The methods share their sites, so they can agree on a difference that is only the sites' scatter. At 30 sites of ten such defects in three compositions, r²SCAN's search was repeated with up to twice the starts and other random shakes. Of their 55 forms, 51 kept their energy within 0.05 eV. The other four differed by 0.3 to 0.5 eV (20 to 35% of r²SCAN's mean gap), two each way, so a search can miss a lower form. In cells four times as large, relaxed again in r²SCAN at the lower cutoff and with no new search, 55 formation energies moved by 0.13 eV, and 39 levels by 0.12 (root mean squares; both about 9% of that gap). Those of charged added O, of two holes and of two trapped electrons moved by up to 0.5. At the same structures, 16 r²SCAN levels differed in VASP by 0.04 eV, and 47 formation energies by 0.08 (root mean squares; 3 and 6% of that gap). From each method's conduction edge, 27 two-electron levels of added O, and of N, F or Cl in an O's place, lay on average 0.60 eV higher in r²SCAN than in the RPA with G₀W₀'s edge, and 0.42 higher in HSE06 (20 and 14% of G₀W₀'s gap). DD-PBE0's and HISS's differed from the RPA's by 2 and 4% of it (root mean squares). No energy or level of this defect in an amorphous film was compared with a measurement, so those and their trends with composition are unchecked. We found no sound measured energy of a peroxide of In, Ga or Zn. In crystals, the enthalpies of making Li₂O₂, SrO₂ and BaO₂ from their metals' oxides and O₂ were compared with measured ones, at 298 K and with r²SCAN's harmonic modes. HSE06's were too high by 0.29 eV for each added O (a root mean square; 49% of their size), which misses our bar of 0.2 eV, DD-PBE0's by 49%, HISS's by 41% and r²SCAN's by 27%. HSE06's changes between metals were off by 17% of the measured changes, within our bar of 50%. HSE06's gap of amorphous InGaZnO₄ is 21% under measured ones, and DD-PBE0's and HISS's are 8 to 9% over."], "members": [{"member": "In:Ga:Zn = 0:1:0, cooled at 10 K/ps", "note": "Over 16 of 16 sites, with a standard error of about 0.07. Hops were searched at 16 sites, which lets a form settle lower.", "r²SCAN": 0.89, "HSE06": 1.06, "DD-PBE0": 1.04, "HISS": 0.99, "HSE06, relaxed": 1.05}, {"member": "In:Ga:Zn = 0:5:1, cooled at 10 K/ps", "note": "Over 16 of 16 sites, with a standard error of about 0.06. Hops were searched at 16 sites, which lets a form settle lower.", "r²SCAN": 1.01, "HSE06": 1.18, "DD-PBE0": 1.16, "HISS": 1.12, "HSE06, relaxed": 1.17}, {"member": "In:Ga:Zn = 0:2:1, cooled at 10 K/ps", "note": "Over 16 of 16 sites, with a standard error of about 0.05. Hops were searched at 16 sites, which lets a form settle lower.", "r²SCAN": 0.9, "HSE06": 1.1, "DD-PBE0": 1.08, "HISS": 1.06, "HSE06, relaxed": 1.09}, {"member": "In:Ga:Zn = 0:1:1, cooled at 10 K/ps", "note": "Over 16 of 16 sites, with a standard error of about 0.04. Hops were searched at 14 sites, which lets a form settle lower.", "r²SCAN": 0.8, "HSE06": 0.98, "DD-PBE0": 0.96, "HISS": 0.91, "HSE06, relaxed": 0.97}, {"member": "In:Ga:Zn = 0:1:2, cooled at 30 K/ps", "note": "Over 14 of 14 sites, with a standard error of about 0.07. Hops were searched at 14 sites, which lets a form settle lower.", "r²SCAN": 0.61, "HSE06": 0.77, "DD-PBE0": 0.76, "HISS": 0.71, "HSE06, relaxed": 0.76}, {"member": "In:Ga:Zn = 0:1:5, cooled at 30 K/ps", "note": "Over 14 of 14 sites, with a standard error of about 0.04. Hops were searched at 14 sites, which lets a form settle lower.", "r²SCAN": 0.62, "HSE06": 0.78, "DD-PBE0": 0.77, "HISS": 0.69, "HSE06, relaxed": 0.77}], "agreement": {"margin": 0.1, "all methods": {"on_each_member's_sign": {"agree": 6, "disagree": 0}, "on_each_pair's_order": {"agree": 10, "disagree": 0, "too_close_to_tell": 5}}, "HSE06 against r²SCAN": {"on_each_member's_sign": {"agree": 6, "disagree": 0}, "on_each_pair's_order": {"agree": 10, "disagree": 0, "too_close_to_tell": 5}, "mean_difference": 0.173, "mean_absolute_difference_as_percent_of_the_mean_size": 21.5, "mean_absolute_difference_in_changes_between_members_as_percent_of_their_mean_size": 8.9}, "DD-PBE0 against r²SCAN": {"on_each_member's_sign": {"agree": 6, "disagree": 0}, "on_each_pair's_order": {"agree": 10, "disagree": 0, "too_close_to_tell": 5}, "mean_difference": 0.157, "mean_absolute_difference_as_percent_of_the_mean_size": 19.5, "mean_absolute_difference_in_changes_between_members_as_percent_of_their_mean_size": 6.1}, "HISS against r²SCAN": {"on_each_member's_sign": {"agree": 6, "disagree": 0}, "on_each_pair's_order": {"agree": 10, "disagree": 0, "too_close_to_tell": 5}, "mean_difference": 0.108, "mean_absolute_difference_as_percent_of_the_mean_size": 13.5, "mean_absolute_difference_in_changes_between_members_as_percent_of_their_mean_size": 16.7}, "HSE06, relaxed against r²SCAN": {"on_each_member's_sign": {"agree": 6, "disagree": 0}, "on_each_pair's_order": {"agree": 10, "disagree": 0, "too_close_to_tell": 5}, "mean_difference": 0.163, "mean_absolute_difference_as_percent_of_the_mean_size": 20.3, "mean_absolute_difference_in_changes_between_members_as_percent_of_their_mean_size": 8.9}}}, {"quantity": "the mean over sites of the formation energy at charge −1, in eV", "methods_and_checks": ["Plane-wave PAW DFT in our DFT code, in periodic amorphous cells of about 72 metal atoms that a learned potential quenched and r²SCAN relaxed. r²SCAN found the structures, and the hybrids are single points there. DD-PBE0 has 1/ε∞ of exact exchange, and HISS is a double range-separated hybrid. Each site is an O that was chosen at random, apart from its cell's others. \"HSE06, relaxed\" is no single point, but has each structure converged again in HSE06. At each charge DFT relaxed starting structures about the site. Where a first round of those gave a form of the wanted sort, with an even number of electrons, a learned potential proposed more. The lowest form of that sort was taken, which needn't be the lowest in the cell. Where hops were searched, it then settled, step by step, into any lower minimum that it reaches with its charge kept, either over less than 0.2 eV or, if that minimum is no hop away, by a way no higher than its lowest hop. The film wasn't annealed about it. At −2 the added O is an oxide ion like the rest, and is taken to be the one that is left over when all O are matched to the perfect film's sites by the least movement. At 0 two O are bonded, as a peroxide. The first starts lay within about 3.5 Å of the chosen O, and were followed wherever they relaxed to. The charge −1, which has one hole within 4.2 Å of the added O, was searched from their forms. A single hole counts as trapped if two atoms have at least 0.45 of its spin in r²SCAN, by Hirshfeld's moments. r²SCAN tends to spread a hole, and to distort the film too little about it. It may find none where a hybrid would, and the hybrids' single points may bind one too weakly. That, or a missed form, would make the correlation energy U too low. So a hole was also relaxed in HSE06 directly, with the metals pushed back from one O near the defect, and the spin set there. It began from r²SCAN's lowest minimum, or from the form with no hole, and r²SCAN's starts may include its result. In \"HSE06, relaxed\", levels and comparisons between sites take the lower of the two forms, unless that hole went over 4.2 Å away. Where it's over 0.1 eV the lower, those comparisons leave out the other methods' values that involve this charge, as a film's means always do. They leave out those values in every method where HSE06's hole didn't stay at the defect, and r²SCAN's lies over 0.2 eV above one that spread or went elsewhere. A formation energy has the Fermi level at the same method's conduction edge, counts O from ½O₂ at rest, and has Kumagai and Oba's correction for a charge's images. A level (q/q′) is the Fermi level at which those charges' lowest forms tie. Unless they say otherwise, levels are counted from the same method's conduction edge in the perfect cell, with its atoms at rest, so a positive one is in the band. The valence edge is that cell's highest filled level, and a level under it means that the holes would rather be in the band. Two charges' forms may lie at different places, and what is calculated from both then includes the energy of that move. A site that has no such form, as one that traps nothing, has no value. Two sites that lead to one form count once. The methods share their sites, so they can agree on a difference that is only the sites' scatter. At 30 sites of ten such defects in three compositions, r²SCAN's search was repeated with up to twice the starts and other random shakes. Of their 55 forms, 51 kept their energy within 0.05 eV. The other four differed by 0.3 to 0.5 eV (20 to 35% of r²SCAN's mean gap), two each way, so a search can miss a lower form. In cells four times as large, relaxed again in r²SCAN at the lower cutoff and with no new search, 55 formation energies moved by 0.13 eV, and 39 levels by 0.12 (root mean squares; both about 9% of that gap). Those of charged added O, of two holes and of two trapped electrons moved by up to 0.5. At the same structures, 16 r²SCAN levels differed in VASP by 0.04 eV, and 47 formation energies by 0.08 (root mean squares; 3 and 6% of that gap). From each method's conduction edge, 27 two-electron levels of added O, and of N, F or Cl in an O's place, lay on average 0.60 eV higher in r²SCAN than in the RPA with G₀W₀'s edge, and 0.42 higher in HSE06 (20 and 14% of G₀W₀'s gap). DD-PBE0's and HISS's differed from the RPA's by 2 and 4% of it (root mean squares). No energy or level of this defect in an amorphous film was compared with a measurement, so those and their trends with composition are unchecked. We found no sound measured energy of a peroxide of In, Ga or Zn. In crystals, the enthalpies of making Li₂O₂, SrO₂ and BaO₂ from their metals' oxides and O₂ were compared with measured ones, at 298 K and with r²SCAN's harmonic modes. HSE06's were too high by 0.29 eV for each added O (a root mean square; 49% of their size), which misses our bar of 0.2 eV, DD-PBE0's by 49%, HISS's by 41% and r²SCAN's by 27%. HSE06's changes between metals were off by 17% of the measured changes, within our bar of 50%. HSE06's gap of amorphous InGaZnO₄ is 21% under measured ones, and DD-PBE0's and HISS's are 8 to 9% over."], "members": [{"member": "In:Ga:Zn = 0:1:0, cooled at 10 K/ps", "note": "Over 15 of 16 sites, with a standard error of about 0.09. Hops were searched at 16 sites, which lets a form settle lower.", "HSE06, relaxed": -0.2}, {"member": "In:Ga:Zn = 0:5:1, cooled at 10 K/ps", "note": "Over 14 of 16 sites, with a standard error of about 0.08. Hops were searched at 16 sites, which lets a form settle lower.", "HSE06, relaxed": -0.16}, {"member": "In:Ga:Zn = 0:2:1, cooled at 10 K/ps", "note": "Over 14 of 16 sites, with a standard error of about 0.07. Hops were searched at 16 sites, which lets a form settle lower.", "HSE06, relaxed": -0.21}, {"member": "In:Ga:Zn = 0:1:1, cooled at 10 K/ps", "note": "Over 13 of 16 sites, with a standard error of about 0.07. Hops were searched at 14 sites, which lets a form settle lower.", "HSE06, relaxed": -0.14}, {"member": "In:Ga:Zn = 0:1:2, cooled at 30 K/ps", "note": "Over 13 of 14 sites, with a standard error of about 0.09. Hops were searched at 14 sites, which lets a form settle lower.", "HSE06, relaxed": -0.28}, {"member": "In:Ga:Zn = 0:1:5, cooled at 30 K/ps", "note": "Over 14 of 14 sites, with a standard error of about 0.07. Hops were searched at 14 sites, which lets a form settle lower.", "HSE06, relaxed": -0.03}]}, {"quantity": "the mean over sites of the formation energy at charge −2, in eV", "methods_and_checks": ["Plane-wave PAW DFT in our DFT code, in periodic amorphous cells of about 72 metal atoms that a learned potential quenched and r²SCAN relaxed. r²SCAN found the structures, and the hybrids are single points there. DD-PBE0 has 1/ε∞ of exact exchange, and HISS is a double range-separated hybrid. Each site is an O that was chosen at random, apart from its cell's others. \"HSE06, relaxed\" is no single point, but has each structure converged again in HSE06. At each charge DFT relaxed starting structures about the site. Where a first round of those gave a form of the wanted sort, with an even number of electrons, a learned potential proposed more. The lowest form of that sort was taken, which needn't be the lowest in the cell. Where hops were searched, it then settled, step by step, into any lower minimum that it reaches with its charge kept, either over less than 0.2 eV or, if that minimum is no hop away, by a way no higher than its lowest hop. The film wasn't annealed about it. At −2 the added O is an oxide ion like the rest, and is taken to be the one that is left over when all O are matched to the perfect film's sites by the least movement. At 0 two O are bonded, as a peroxide. The first starts lay within about 3.5 Å of the chosen O, and were followed wherever they relaxed to. The charge −1, which has one hole within 4.2 Å of the added O, was searched from their forms. A single hole counts as trapped if two atoms have at least 0.45 of its spin in r²SCAN, by Hirshfeld's moments. r²SCAN tends to spread a hole, and to distort the film too little about it. It may find none where a hybrid would, and the hybrids' single points may bind one too weakly. That, or a missed form, would make the correlation energy U too low. So a hole was also relaxed in HSE06 directly, with the metals pushed back from one O near the defect, and the spin set there. It began from r²SCAN's lowest minimum, or from the form with no hole, and r²SCAN's starts may include its result. In \"HSE06, relaxed\", levels and comparisons between sites take the lower of the two forms, unless that hole went over 4.2 Å away. Where it's over 0.1 eV the lower, those comparisons leave out the other methods' values that involve this charge, as a film's means always do. They leave out those values in every method where HSE06's hole didn't stay at the defect, and r²SCAN's lies over 0.2 eV above one that spread or went elsewhere. A formation energy has the Fermi level at the same method's conduction edge, counts O from ½O₂ at rest, and has Kumagai and Oba's correction for a charge's images. A level (q/q′) is the Fermi level at which those charges' lowest forms tie. Unless they say otherwise, levels are counted from the same method's conduction edge in the perfect cell, with its atoms at rest, so a positive one is in the band. The valence edge is that cell's highest filled level, and a level under it means that the holes would rather be in the band. Two charges' forms may lie at different places, and what is calculated from both then includes the energy of that move. A site that has no such form, as one that traps nothing, has no value. Two sites that lead to one form count once. The methods share their sites, so they can agree on a difference that is only the sites' scatter. At 30 sites of ten such defects in three compositions, r²SCAN's search was repeated with up to twice the starts and other random shakes. Of their 55 forms, 51 kept their energy within 0.05 eV. The other four differed by 0.3 to 0.5 eV (20 to 35% of r²SCAN's mean gap), two each way, so a search can miss a lower form. In cells four times as large, relaxed again in r²SCAN at the lower cutoff and with no new search, 55 formation energies moved by 0.13 eV, and 39 levels by 0.12 (root mean squares; both about 9% of that gap). Those of charged added O, of two holes and of two trapped electrons moved by up to 0.5. At the same structures, 16 r²SCAN levels differed in VASP by 0.04 eV, and 47 formation energies by 0.08 (root mean squares; 3 and 6% of that gap). From each method's conduction edge, 27 two-electron levels of added O, and of N, F or Cl in an O's place, lay on average 0.60 eV higher in r²SCAN than in the RPA with G₀W₀'s edge, and 0.42 higher in HSE06 (20 and 14% of G₀W₀'s gap). DD-PBE0's and HISS's differed from the RPA's by 2 and 4% of it (root mean squares). No energy or level of this defect in an amorphous film was compared with a measurement, so those and their trends with composition are unchecked. We found no sound measured energy of a peroxide of In, Ga or Zn. In crystals, the enthalpies of making Li₂O₂, SrO₂ and BaO₂ from their metals' oxides and O₂ were compared with measured ones, at 298 K and with r²SCAN's harmonic modes. HSE06's were too high by 0.29 eV for each added O (a root mean square; 49% of their size), which misses our bar of 0.2 eV, DD-PBE0's by 49%, HISS's by 41% and r²SCAN's by 27%. HSE06's changes between metals were off by 17% of the measured changes, within our bar of 50%. HSE06's gap of amorphous InGaZnO₄ is 21% under measured ones, and DD-PBE0's and HISS's are 8 to 9% over."], "members": [{"member": "In:Ga:Zn = 0:1:0, cooled at 10 K/ps", "note": "Over 15 of 16 sites, with a standard error of about 0.10. Hops were searched at 16 sites, which lets a form settle lower.", "r²SCAN": -1.99, "HSE06": -2.28, "DD-PBE0": -3.4, "HISS": -3.27, "HSE06, relaxed": -2.33}, {"member": "In:Ga:Zn = 0:5:1, cooled at 10 K/ps", "note": "Over 13 of 16 sites, with a standard error of about 0.11. Hops were searched at 16 sites, which lets a form settle lower.", "r²SCAN": -1.97, "HSE06": -2.24, "DD-PBE0": -3.35, "HISS": -3.16, "HSE06, relaxed": -2.29}, {"member": "In:Ga:Zn = 0:2:1, cooled at 10 K/ps", "note": "Over 14 of 16 sites, with a standard error of about 0.10. Hops were searched at 16 sites, which lets a form settle lower.", "r²SCAN": -1.92, "HSE06": -2.2, "DD-PBE0": -3.33, "HISS": -3.06, "HSE06, relaxed": -2.24}, {"member": "In:Ga:Zn = 0:1:1, cooled at 10 K/ps", "note": "Over 14 of 16 sites, with a standard error of about 0.10. Hops were searched at 14 sites, which lets a form settle lower.", "r²SCAN": -1.64, "HSE06": -1.92, "DD-PBE0": -3.0, "HISS": -2.8, "HSE06, relaxed": -1.95}, {"member": "In:Ga:Zn = 0:1:2, cooled at 30 K/ps", "note": "Over 14 of 14 sites, with a standard error of about 0.10. Hops were searched at 14 sites, which lets a form settle lower.", "r²SCAN": -1.69, "HSE06": -1.99, "DD-PBE0": -3.03, "HISS": -2.89, "HSE06, relaxed": -2.02}, {"member": "In:Ga:Zn = 0:1:5, cooled at 30 K/ps", "note": "Over 14 of 14 sites, with a standard error of about 0.07. Hops were searched at 14 sites, which lets a form settle lower.", "r²SCAN": -1.29, "HSE06": -1.55, "DD-PBE0": -2.48, "HISS": -2.46, "HSE06, relaxed": -1.58}], "agreement": {"margin": 0.16, "all methods": {"on_each_member's_sign": {"agree": 6, "disagree": 0}, "on_each_pair's_order": {"agree": 11, "disagree": 0, "too_close_to_tell": 4}}, "HSE06 against r²SCAN": {"on_each_member's_sign": {"agree": 6, "disagree": 0}, "on_each_pair's_order": {"agree": 11, "disagree": 0, "too_close_to_tell": 4}, "mean_difference": -0.28, "mean_absolute_difference_as_percent_of_the_mean_size": 16.0, "mean_absolute_difference_in_changes_between_members_as_percent_of_their_mean_size": 5.5}, "DD-PBE0 against r²SCAN": {"on_each_member's_sign": {"agree": 6, "disagree": 0}, "on_each_pair's_order": {"agree": 11, "disagree": 0, "too_close_to_tell": 4}, "mean_difference": -1.35, "mean_absolute_difference_as_percent_of_the_mean_size": 77.0, "mean_absolute_difference_in_changes_between_members_as_percent_of_their_mean_size": 28.2}, "HISS against r²SCAN": {"on_each_member's_sign": {"agree": 6, "disagree": 0}, "on_each_pair's_order": {"agree": 11, "disagree": 0, "too_close_to_tell": 4}, "mean_difference": -1.19, "mean_absolute_difference_as_percent_of_the_mean_size": 68.0, "mean_absolute_difference_in_changes_between_members_as_percent_of_their_mean_size": 17.8}, "HSE06, relaxed against r²SCAN": {"on_each_member's_sign": {"agree": 6, "disagree": 0}, "on_each_pair's_order": {"agree": 11, "disagree": 0, "too_close_to_tell": 4}, "mean_difference": -0.318, "mean_absolute_difference_as_percent_of_the_mean_size": 18.2, "mean_absolute_difference_in_changes_between_members_as_percent_of_their_mean_size": 6.6}}}]}